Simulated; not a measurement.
{"material": "Al in Ir at 550 K", "family": "solutes at the grain boundaries of liners, plugs and other chip metals", "design": {"metal": "Ir", "solute": "Al", "kelvin": 550}, "subject": "A solute's segregation to high-angle grain boundaries of a metal", "method": "The DFT code: r²SCAN with PAW at 420 eV and Gaussian smearing of 0.2 eV, extrapolated to none, with spin where the host is Co, and a starting spin on solutes that may keep one. One solute lies in a crystal of 96 to 128 atoms, or at one of three high-angle boundaries in a periodic bicrystal of 80 to 112. The learned potential PET-OMat (or PET-MAD, for Ti, and for O and F in Co, Mo and W) picks up to four sites at each, and DFT relaxes them. The boundaries' widths, the harmonic vibrations and the thermal expansion come from such a potential. White and Coghlan's isotherm combines the sites. Each energy is corrected, from DFT's stress, for the strain that the cell would release if the grain could swell or the boundary widen. The boundary's stiffness is the potential's.", "check_against_measurements": {"summary": "No usable free energy of one solute was found measured in any of these metals, so the checks are on others. On fourteen pairs in Cu, Ni, Al, Pt and Nb, the change between two solutes was 0.28 eV off, against 0.46 for predicting no change, and on ten in Fe it was 0.55 against 0.35, mostly since P and S were 1.1 and 0.7 eV too strong, with nearly every large change in the right direction. The measured values were about 0.6 of ours, so the error grows with the strength. Four pairs in hcp metals were checked, which is too few for a verdict. Ca and Y in Mg (−0.37 and −0.25 eV) were near the −0.32 and −0.27 that we derived from single boundaries' profiles (Mouhib 2024, whose own value from the peak is about −0.16, and Robson 2016). Co and Cr in Zr were too strong by 1.2 and 0.5 eV, against tracer diffusion's −0.07 and 0 (Corvalán Moya 2007), and the cause is unchecked. In an as-grown Ru film, which needn't be at equilibrium, one impurity that segregates in our calculation wasn't enriched at the boundaries (Wang and co-workers). Nothing checks the deepest site or the added volume, and the clean boundaries' energies, which the reports print, failed a check against hot metals, by threefold in W and Mo.", "properties": {"free energy of segregation to the boundaries": {"bar": "unchecked", "least_change_taken_as_resolved": "0.7 eV"}}, "failed": {"a clean boundary's energy": "an error in a change of 0.60 in the logarithm, against a bar of 0.30 and 0.50 for predicting no change"}}, "limits": "Three ordered boundaries stand for a polycrystal's. The sites fill independently, so solutes neither attract nor repel one another, beyond their own images 5 to 10 Å away. Whether the solute would dissolve or precipitate isn't tested. A site is set aside if the boundary rebuilds around it and stays so without the solute. In the small cell one grain can slide about 1 Å towards a solute. Such sites are kept, and their number is rough. A solute with no preference comes out near −0.05 eV, since the sites that are counted can make several monolayers. The boundaries in Ti, hcp Co and Au include twins or other boundaries of low energy, since some that are more general rebuild in the potential. r²SCAN in the DFT code gives hcp Co a fault of −75 mJ/m², against a measured 27 (Korner 1983), and magnetises Pd, which is held nonmagnetic here. The causes are unchecked. A solute with spin starts from one state in each cell, and no lower one is sought. In test cells of non-magnetic metals, of which only Cu's had a grain boundary, other starts lowered none by more than 0.13 eV, except Co in Au (0.7 eV). At the twist boundaries of Ti and hcp Co, the k-mesh lacks some of the cell's symmetry along its long axis, which the DFT code may warn of. The effect wasn't measured.", "values": [{"property": "volume that one dissolved atom adds", "value": -0.657, "unit": "Å³"}, {"property": "free energy of segregation to the boundaries", "value": -0.25, "unit": "eV"}, {"property": "segregation energy at the deepest site that was calculated", "value": -0.53, "unit": "eV"}], "free_energy_of_segregation_eV_by_kelvin": {"400": -0.267, "500": -0.255, "600": -0.245, "700": -0.237, "800": -0.229, "900": -0.223}, "report": "Ir is fcc here, with a = 3.844 Å and a bulk modulus of 377 GPa.\nIn the grain, Al (in place of one Ir, 12 neighbours at 2.71 Å and the next at 3.83) changes the volume by -0.66 Å³, or -5% of one Ir atom's. The learned potential PET-OMat relaxed that cell, and r²SCAN relaxed it further.\nThe energy to move one Al from the grain to each site, without vibrations, so that a negative one attracts it. The learned potential PET-OMat picked and first relaxed these sites, and r²SCAN in the DFT code relaxed them further wherever its forces asked for that. A site's number names a place in that clean boundary, and is the same for every solute in this metal. Its count can take in other sites that are nearly alike.\n  Σ5(210) tilt, clean 1.67 J/m² at 0 K:\n    -0.53 eV, counted as 6.1 sites/nm² (in place of one Ir, 0.1 Å from site 2, 10 neighbours at 2.39–2.94 Å and the next at 3.66)\n    -0.39 eV, counted as 6.1 sites/nm² (in place of one Ir, 0.1 Å from site 1, 10 neighbours at 2.39–2.98 Å and the next at 3.62)\n    -0.31 eV, counted as 6.1 sites/nm² (in place of one Ir, 0.1 Å from site 7, 12 neighbours at 2.55–2.88 Å and the next at 3.72)\n  Σ9(221) tilt, clean 1.33 J/m² at 0 K:\n    -0.17 eV, counted as 9.0 sites/nm² (in place of one Ir, 0.1 Å from site 6, with like sites only 2.70 Å apart, 12 neighbours at 2.61–2.77 Å and the next at 3.76)\n    -0.05 eV, counted as 9.0 sites/nm² (in place of one Ir, 0.1 Å from site 2, with like sites only 2.72 Å apart, 10 neighbours at 2.53–2.81 Å and the next at 3.31)\n    +0.06 eV, counted as 9.0 sites/nm² (in place of one Ir, 0.1 Å from site 4, with like sites only 2.72 Å apart, 11 neighbours at 2.65–2.79 Å and the next at 3.75)\n  Σ5(100) twist, clean 1.35 J/m² at 0 K:\n    -0.22 eV, counted as 21.7 sites/nm² (in place of one Ir, 0.0 Å from site 1, with like sites only 2.50 Å apart, 10 neighbours at 2.47–2.77 Å and the next at 3.48)\n    -0.12 eV, counted as 21.7 sites/nm² (in place of one Ir, 0.0 Å from site 3, with like sites only 2.70 Å apart, 12 neighbours at 2.62–2.84 Å and the next at 3.77)\n    -0.08 eV, counted as 5.4 sites/nm² (in place of one Ir, 0.0 Å from site 2, 12 neighbours at 2.76–2.85 Å and the next at 3.83)\nTo the three boundaries together, at 550 K and a quarter of a monolayer, the free energy of segregation is -0.25 eV. It would be -0.32 without the vibrations and thermal expansion, which are the learned potential's, on the structures that it relaxed.", "cells": [{"cell": "clean grain", "k_mesh": [6, 6, 6], "energy_eV": -1290461.7079003535, "stress_GPa": [[-0.1337, -0.0, -0.0], [-0.0, -0.1337, 0.0], [-0.0, 0.0, -0.1337]], "total_site_moment_bohr_magnetons": 0.0, "start_made_by": "the ideal lattice", "start_angstrom": {"symbols": ["Ir", "Ir", "Ir", "Ir", "Ir", "Ir", "Ir", "Ir", "Ir", "Ir", "Ir", "Ir", "Ir", "Ir", "Ir", "Ir", "Ir", "Ir", "Ir", "Ir", "Ir", "Ir", "Ir", "Ir", "Ir", "Ir", "Ir", "Ir", "Ir", "Ir", "Ir", "Ir", "Ir", "Ir", "Ir", "Ir", "Ir", "Ir", "Ir", "Ir", "Ir", "Ir", "Ir", "Ir", "Ir", "Ir", "Ir", "Ir", "Ir", "Ir", "Ir", "Ir", "Ir", "Ir", "Ir", "Ir", "Ir", "Ir", "Ir", "Ir", "Ir", "Ir", "Ir", "Ir", "Ir", "Ir", "Ir", "Ir", "Ir", "Ir", "Ir", "Ir", "Ir", "Ir", "Ir", "Ir", "Ir", "Ir", "Ir", "Ir", "Ir", "Ir", "Ir", "Ir", "Ir", "Ir", "Ir", "Ir", "Ir", "Ir", "Ir", "Ir", "Ir", "Ir", "Ir", "Ir", "Ir", "Ir", "Ir", "Ir", "Ir", "Ir", "Ir", "Ir", "Ir", "Ir", "Ir", "Ir"], "cell": [[11.5329, 0.0, 0.0], [0.0, 11.5329, 0.0], [0.0, 0.0, 11.5329]], "positions": [[0.0, 0.0, 0.0], [0.0, 1.92215, 1.92215], [1.92215, 0.0, 1.92215], [1.92215, 1.92215, 0.0], [0.0, 0.0, 3.8443], [0.0, 1.92215, 5.76645], [1.92215, 0.0, 5.76645], [1.92215, 1.92215, 3.8443], [0.0, 0.0, 7.6886], [0.0, 1.92215, 9.61075], [1.92215, 0.0, 9.61075], [1.92215, 1.92215, 7.6886], [0.0, 3.8443, 0.0], [0.0, 5.76645, 1.92215], [1.92215, 3.8443, 1.92215], [1.92215, 5.76645, 0.0], [0.0, 3.8443, 3.8443], [0.0, 5.76645, 5.76645], [1.92215, 3.8443, 5.76645], [1.92215, 5.76645, 3.8443], [0.0, 3.8443, 7.6886], [0.0, 5.76645, 9.61075], [1.92215, 3.8443, 9.61075], [1.92215, 5.76645, 7.6886], [0.0, 7.6886, 0.0], [0.0, 9.61075, 1.92215], [1.92215, 7.6886, 1.92215], [1.92215, 9.61075, 0.0], [0.0, 7.6886, 3.8443], [0.0, 9.61075, 5.76645], [1.92215, 7.6886, 5.76645], [1.92215, 9.61075, 3.8443], [0.0, 7.6886, 7.6886], [0.0, 9.61075, 9.61075], [1.92215, 7.6886, 9.61075], [1.92215, 9.61075, 7.6886], [3.8443, 0.0, 0.0], [3.8443, 1.92215, 1.92215], [5.76645, 0.0, 1.92215], [5.76645, 1.92215, 0.0], [3.8443, 0.0, 3.8443], [3.8443, 1.92215, 5.76645], [5.76645, 0.0, 5.76645], [5.76645, 1.92215, 3.8443], [3.8443, 0.0, 7.6886], [3.8443, 1.92215, 9.61075], [5.76645, 0.0, 9.61075], [5.76645, 1.92215, 7.6886], [3.8443, 3.8443, 0.0], [3.8443, 5.76645, 1.92215], [5.76645, 3.8443, 1.92215], [5.76645, 5.76645, 0.0], [3.8443, 3.8443, 3.8443], [3.8443, 5.76645, 5.76645], [5.76645, 3.8443, 5.76645], [5.76645, 5.76645, 3.8443], [3.8443, 3.8443, 7.6886], [3.8443, 5.76645, 9.61075], [5.76645, 3.8443, 9.61075], [5.76645, 5.76645, 7.6886], [3.8443, 7.6886, 0.0], [3.8443, 9.61075, 1.92215], [5.76645, 7.6886, 1.92215], [5.76645, 9.61075, 0.0], [3.8443, 7.6886, 3.8443], [3.8443, 9.61075, 5.76645], [5.76645, 7.6886, 5.76645], [5.76645, 9.61075, 3.8443], [3.8443, 7.6886, 7.6886], [3.8443, 9.61075, 9.61075], [5.76645, 7.6886, 9.61075], [5.76645, 9.61075, 7.6886], [7.6886, 0.0, 0.0], [7.6886, 1.92215, 1.92215], [9.61075, 0.0, 1.92215], [9.61075, 1.92215, 0.0], [7.6886, 0.0, 3.8443], [7.6886, 1.92215, 5.76645], [9.61075, 0.0, 5.76645], [9.61075, 1.92215, 3.8443], [7.6886, 0.0, 7.6886], [7.6886, 1.92215, 9.61075], [9.61075, 0.0, 9.61075], [9.61075, 1.92215, 7.6886], [7.6886, 3.8443, 0.0], [7.6886, 5.76645, 1.92215], [9.61075, 3.8443, 1.92215], [9.61075, 5.76645, 0.0], [7.6886, 3.8443, 3.8443], [7.6886, 5.76645, 5.76645], [9.61075, 3.8443, 5.76645], [9.61075, 5.76645, 3.8443], [7.6886, 3.8443, 7.6886], [7.6886, 5.76645, 9.61075], [9.61075, 3.8443, 9.61075], [9.61075, 5.76645, 7.6886], [7.6886, 7.6886, 0.0], [7.6886, 9.61075, 1.92215], [9.61075, 7.6886, 1.92215], [9.61075, 9.61075, 0.0], [7.6886, 7.6886, 3.8443], [7.6886, 9.61075, 5.76645], [9.61075, 7.6886, 5.76645], [9.61075, 9.61075, 3.8443], [7.6886, 7.6886, 7.6886], [7.6886, 9.61075, 9.61075], [9.61075, 7.6886, 9.61075], [9.61075, 9.61075, 7.6886]]}, "relaxed_by_dft_angstrom": {"symbols": ["Ir", "Ir", "Ir", "Ir", "Ir", "Ir", "Ir", "Ir", "Ir", "Ir", "Ir", "Ir", "Ir", "Ir", "Ir", "Ir", "Ir", "Ir", "Ir", "Ir", "Ir", "Ir", "Ir", "Ir", "Ir", "Ir", "Ir", "Ir", "Ir", "Ir", "Ir", "Ir", "Ir", "Ir", "Ir", "Ir", "Ir", "Ir", "Ir", "Ir", "Ir", "Ir", "Ir", "Ir", "Ir", "Ir", "Ir", "Ir", "Ir", "Ir", "Ir", "Ir", "Ir", "Ir", "Ir", "Ir", "Ir", "Ir", "Ir", "Ir", "Ir", "Ir", "Ir", "Ir", "Ir", "Ir", "Ir", "Ir", "Ir", "Ir", "Ir", "Ir", "Ir", "Ir", "Ir", "Ir", "Ir", "Ir", "Ir", "Ir", "Ir", "Ir", "Ir", "Ir", "Ir", "Ir", "Ir", "Ir", "Ir", "Ir", "Ir", "Ir", "Ir", "Ir", "Ir", "Ir", "Ir", "Ir", "Ir", "Ir", "Ir", "Ir", "Ir", "Ir", "Ir", "Ir", "Ir", "Ir"], "cell": [[11.5329, 0.0, 0.0], [0.0, 11.5329, 0.0], [0.0, 0.0, 11.5329]], "positions": [[-0.0, -0.0, -0.0], [-0.0, 1.92215, 1.92215], [1.92215, -0.0, 1.92215], [1.92215, 1.92215, -0.0], [-0.0, -0.0, 3.8443], [-0.0, 1.92215, 5.76645], [1.92215, -0.0, 5.76645], [1.92215, 1.92215, 3.8443], [-0.0, -0.0, 7.6886], [-0.0, 1.92215, 9.61075], [1.92215, -0.0, 9.61075], [1.92215, 1.92215, 7.6886], [-0.0, 3.8443, -0.0], [-0.0, 5.76645, 1.92215], [1.92215, 3.8443, 1.92215], [1.92215, 5.76645, -0.0], [-0.0, 3.8443, 3.8443], [-0.0, 5.76645, 5.76645], [1.92215, 3.8443, 5.76645], [1.92215, 5.76645, 3.8443], [-0.0, 3.8443, 7.6886], [-0.0, 5.76645, 9.61075], [1.92215, 3.8443, 9.61075], [1.92215, 5.76645, 7.6886], [-0.0, 7.6886, -0.0], [-0.0, 9.61075, 1.92215], [1.92215, 7.6886, 1.92215], [1.92215, 9.61075, -0.0], [-0.0, 7.6886, 3.8443], [-0.0, 9.61075, 5.76645], [1.92215, 7.6886, 5.76645], [1.92215, 9.61075, 3.8443], [-0.0, 7.6886, 7.6886], [-0.0, 9.61075, 9.61075], [1.92215, 7.6886, 9.61075], [1.92215, 9.61075, 7.6886], [3.8443, -0.0, -0.0], [3.8443, 1.92215, 1.92215], [5.76645, -0.0, 1.92215], [5.76645, 1.92215, -0.0], [3.8443, -0.0, 3.8443], [3.8443, 1.92215, 5.76645], [5.76645, -0.0, 5.76645], [5.76645, 1.92215, 3.8443], [3.8443, -0.0, 7.6886], [3.8443, 1.92215, 9.61075], [5.76645, -0.0, 9.61075], [5.76645, 1.92215, 7.6886], [3.8443, 3.8443, -0.0], [3.8443, 5.76645, 1.92215], [5.76645, 3.8443, 1.92215], [5.76645, 5.76645, -0.0], [3.8443, 3.8443, 3.8443], [3.8443, 5.76645, 5.76645], [5.76645, 3.8443, 5.76645], [5.76645, 5.76645, 3.8443], [3.8443, 3.8443, 7.6886], [3.8443, 5.76645, 9.61075], [5.76645, 3.8443, 9.61075], [5.76645, 5.76645, 7.6886], [3.8443, 7.6886, -0.0], [3.8443, 9.61075, 1.92215], [5.76645, 7.6886, 1.92215], [5.76645, 9.61075, -0.0], [3.8443, 7.6886, 3.8443], [3.8443, 9.61075, 5.76645], [5.76645, 7.6886, 5.76645], [5.76645, 9.61075, 3.8443], [3.8443, 7.6886, 7.6886], [3.8443, 9.61075, 9.61075], [5.76645, 7.6886, 9.61075], [5.76645, 9.61075, 7.6886], [7.6886, -0.0, -0.0], [7.6886, 1.92215, 1.92215], [9.61075, -0.0, 1.92215], [9.61075, 1.92215, -0.0], [7.6886, -0.0, 3.8443], [7.6886, 1.92215, 5.76645], [9.61075, -0.0, 5.76645], [9.61075, 1.92215, 3.8443], [7.6886, -0.0, 7.6886], [7.6886, 1.92215, 9.61075], [9.61075, -0.0, 9.61075], [9.61075, 1.92215, 7.6886], [7.6886, 3.8443, -0.0], [7.6886, 5.76645, 1.92215], [9.61075, 3.8443, 1.92215], [9.61075, 5.76645, -0.0], [7.6886, 3.8443, 3.8443], [7.6886, 5.76645, 5.76645], [9.61075, 3.8443, 5.76645], [9.61075, 5.76645, 3.8443], [7.6886, 3.8443, 7.6886], [7.6886, 5.76645, 9.61075], [9.61075, 3.8443, 9.61075], [9.61075, 5.76645, 7.6886], [7.6886, 7.6886, -0.0], [7.6886, 9.61075, 1.92215], [9.61075, 7.6886, 1.92215], [9.61075, 9.61075, -0.0], [7.6886, 7.6886, 3.8443], [7.6886, 9.61075, 5.76645], [9.61075, 7.6886, 5.76645], [9.61075, 9.61075, 3.8443], [7.6886, 7.6886, 7.6886], [7.6886, 9.61075, 9.61075], [9.61075, 7.6886, 9.61075], [9.61075, 9.61075, 7.6886]]}}, {"cell": "grain with one Al", "site": "in place of one Ir, 12 neighbours at 2.71 Å and the next at 3.83", "energy_from_the_grain_eV": 0.0, "k_mesh": [6, 6, 6], "energy_eV": -1279055.0645682726, "stress_GPa": [[0.0279, -0.0, -0.0], [-0.0, 0.0279, -0.0], [-0.0, -0.0, 0.0279]], "total_site_moment_bohr_magnetons": 0.0, "start_made_by": "relaxation in the learned potential PET-OMat", "start_angstrom": {"symbols": ["Al", "Ir", "Ir", "Ir", "Ir", "Ir", "Ir", "Ir", "Ir", "Ir", "Ir", "Ir", "Ir", "Ir", "Ir", "Ir", "Ir", "Ir", "Ir", "Ir", "Ir", "Ir", "Ir", "Ir", "Ir", "Ir", "Ir", "Ir", "Ir", "Ir", "Ir", "Ir", "Ir", "Ir", "Ir", "Ir", "Ir", "Ir", "Ir", "Ir", "Ir", "Ir", "Ir", "Ir", "Ir", "Ir", "Ir", "Ir", "Ir", "Ir", "Ir", "Ir", "Ir", "Ir", "Ir", "Ir", "Ir", "Ir", "Ir", "Ir", "Ir", "Ir", "Ir", "Ir", "Ir", "Ir", "Ir", "Ir", "Ir", "Ir", "Ir", "Ir", "Ir", "Ir", "Ir", "Ir", "Ir", "Ir", "Ir", "Ir", "Ir", "Ir", "Ir", "Ir", "Ir", "Ir", "Ir", "Ir", "Ir", "Ir", "Ir", "Ir", "Ir", "Ir", "Ir", "Ir", "Ir", "Ir", "Ir", "Ir", "Ir", "Ir", "Ir", "Ir", "Ir", "Ir", "Ir", "Ir"], "cell": [[11.5329, 0.0, 0.0], [0.0, 11.5329, 0.0], [0.0, 0.0, 11.5329]], "positions": [[0.001142, 0.002503, 0.005775], [0.001142, 1.922576, 1.925848], [1.921214, 0.002503, 1.925848], [1.921214, 1.922576, 0.005775], [0.001142, 0.002503, 3.839431], [0.001142, 1.924456, 5.772225], [1.923095, 0.002503, 5.772225], [1.923225, 1.924587, 3.848307], [0.001142, 0.002503, 7.705019], [0.001142, 1.922576, 9.618602], [1.921214, 0.002503, 9.618602], [1.923225, 1.924587, 7.696143], [0.001142, 3.836159, 0.005775], [0.001142, 5.768953, 1.927728], [1.923225, 3.845035, 1.927859], [1.923095, 5.768953, 0.005775], [0.001142, 3.852332, 3.855604], [0.001142, 5.768953, 5.772225], [1.926555, 3.846827, 5.772225], [1.926555, 5.768953, 3.850099], [0.001142, 3.852332, 7.688846], [0.001142, 5.768953, 9.616722], [1.923225, 3.845035, 9.616592], [1.926555, 5.768953, 7.694351], [0.001142, 7.701747, 0.005775], [0.001142, 9.61533, 1.925848], [1.923225, 7.692871, 1.927859], [1.921214, 9.61533, 0.005775], [0.001142, 7.685574, 3.855604], [0.001142, 9.61345, 5.772225], [1.926555, 7.691079, 5.772225], [1.923225, 9.61332, 3.848307], [0.001142, 7.685574, 7.688846], [0.001142, 9.61533, 9.618602], [1.923225, 7.692871, 9.616592], [1.923225, 9.61332, 7.696143], [3.834798, 0.002503, 0.005775], [3.843674, 1.924587, 1.927859], [5.767592, 0.002503, 1.927728], [5.767592, 1.924456, 0.005775], [3.850971, 0.002503, 3.855604], [3.845466, 1.927917, 5.772225], [5.767592, 0.002503, 5.772225], [5.767592, 1.927917, 3.850099], [3.850971, 0.002503, 7.688846], [3.843674, 1.924587, 9.616592], [5.767592, 0.002503, 9.616722], [5.767592, 1.927917, 7.694351], [3.850971, 3.852332, 0.005775], [3.845466, 5.768953, 1.931188], [5.767592, 3.846827, 1.931188], [5.767592, 5.768953, 0.005775], [3.84429, 3.845652, 3.848923], [3.847147, 5.768953, 5.772225], [5.767592, 3.848508, 5.772225], [5.767592, 5.768953, 3.85178], [3.84429, 3.845652, 7.695527], [3.845466, 5.768953, 9.613262], [5.767592, 3.846827, 9.613262], [5.767592, 5.768953, 7.69267], [3.850971, 7.685574, 0.005775], [3.843674, 9.61332, 1.927859], [5.767592, 7.691079, 1.931188], [5.767592, 9.61345, 0.005775], [3.84429, 7.692255, 3.848923], [3.845466, 9.60999, 5.772225], [5.767592, 7.689398, 5.772225], [5.767592, 9.60999, 3.850099], [3.84429, 7.692255, 7.695527], [3.843674, 9.61332, 9.616592], [5.767592, 7.691079, 9.613262], [5.767592, 9.60999, 7.694351], [7.700386, 0.002503, 0.005775], [7.69151, 1.924587, 1.927859], [9.613969, 0.002503, 1.925848], [9.613969, 1.922576, 0.005775], [7.684213, 0.002503, 3.855604], [7.689718, 1.927917, 5.772225], [9.612089, 0.002503, 5.772225], [9.611958, 1.924587, 3.848307], [7.684213, 0.002503, 7.688846], [7.69151, 1.924587, 9.616592], [9.613969, 0.002503, 9.618602], [9.611958, 1.924587, 7.696143], [7.684213, 3.852332, 0.005775], [7.689718, 5.768953, 1.931188], [9.611958, 3.845035, 1.927859], [9.612089, 5.768953, 0.005775], [7.690893, 3.845652, 3.848923], [7.688037, 5.768953, 5.772225], [9.608628, 3.846827, 5.772225], [9.608628, 5.768953, 3.850099], [7.690893, 3.845652, 7.695527], [7.689718, 5.768953, 9.613262], [9.611958, 3.845035, 9.616592], [9.608628, 5.768953, 7.694351], [7.684213, 7.685574, 0.005775], [7.69151, 9.61332, 1.927859], [9.611958, 7.692871, 1.927859], [9.613969, 9.61533, 0.005775], [7.690893, 7.692255, 3.848923], [7.689718, 9.60999, 5.772225], [9.608628, 7.691079, 5.772225], [9.611958, 9.61332, 3.848307], [7.690893, 7.692255, 7.695527], [7.69151, 9.61332, 9.616592], [9.611958, 7.692871, 9.616592], [9.611958, 9.61332, 7.696143]]}, "relaxed_by_dft_angstrom": {"symbols": ["Al", "Ir", "Ir", "Ir", "Ir", "Ir", "Ir", "Ir", "Ir", "Ir", "Ir", "Ir", "Ir", "Ir", "Ir", "Ir", "Ir", "Ir", "Ir", "Ir", "Ir", "Ir", "Ir", "Ir", "Ir", "Ir", "Ir", "Ir", "Ir", "Ir", "Ir", "Ir", "Ir", "Ir", "Ir", "Ir", "Ir", "Ir", "Ir", "Ir", "Ir", "Ir", "Ir", "Ir", "Ir", "Ir", "Ir", "Ir", "Ir", "Ir", "Ir", "Ir", "Ir", "Ir", "Ir", "Ir", "Ir", "Ir", "Ir", "Ir", "Ir", "Ir", "Ir", "Ir", "Ir", "Ir", "Ir", "Ir", "Ir", "Ir", "Ir", "Ir", "Ir", "Ir", "Ir", "Ir", "Ir", "Ir", "Ir", "Ir", "Ir", "Ir", "Ir", "Ir", "Ir", "Ir", "Ir", "Ir", "Ir", "Ir", "Ir", "Ir", "Ir", "Ir", "Ir", "Ir", "Ir", "Ir", "Ir", "Ir", "Ir", "Ir", "Ir", "Ir", "Ir", "Ir", "Ir", "Ir"], "cell": [[11.5329, 0.0, 0.0], [0.0, 11.5329, 0.0], [0.0, 0.0, 11.5329]], "positions": [[0.001142, 0.002503, 0.005775], [0.001142, 1.918254, 1.921526], [1.916893, 0.002503, 1.921526], [1.916893, 1.918254, 0.005775], [0.001142, 0.002503, 3.839298], [0.001142, 1.923378, 5.772225], [1.922016, 0.002503, 5.772225], [1.923608, 1.924969, 3.847177], [0.001142, 0.002503, 7.705152], [0.001142, 1.918254, 9.622924], [1.916893, 0.002503, 9.622924], [1.923608, 1.924969, 7.697273], [0.001142, 3.836026, 0.005775], [0.001142, 5.768953, 1.926649], [1.923608, 3.843905, 1.928241], [1.922016, 5.768953, 0.005775], [0.001142, 3.855794, 3.859066], [0.001142, 5.768953, 5.772225], [1.92677, 3.846606, 5.772225], [1.92677, 5.768953, 3.849878], [0.001142, 3.855794, 7.685384], [0.001142, 5.768953, 9.617801], [1.923608, 3.843905, 9.616209], [1.92677, 5.768953, 7.694572], [0.001142, 7.70188, 0.005775], [0.001142, 9.619652, 1.921526], [1.923608, 7.694001, 1.928241], [1.916893, 9.619652, 0.005775], [0.001142, 7.682112, 3.859066], [0.001142, 9.614529, 5.772225], [1.92677, 7.6913, 5.772225], [1.923608, 9.612937, 3.847177], [0.001142, 7.682112, 7.685384], [0.001142, 9.619652, 9.622924], [1.923608, 7.694001, 9.616209], [1.923608, 9.612937, 7.697273], [3.834665, 0.002503, 0.005775], [3.842544, 1.924969, 1.928241], [5.767592, 0.002503, 1.926649], [5.767592, 1.923378, 0.005775], [3.854433, 0.002503, 3.859066], [3.845245, 1.928131, 5.772225], [5.767592, 0.002503, 5.772225], [5.767592, 1.928131, 3.849878], [3.854433, 0.002503, 7.685384], [3.842544, 1.924969, 9.616209], [5.767592, 0.002503, 9.617801], [5.767592, 1.928131, 7.694572], [3.854433, 3.855794, 0.005775], [3.845245, 5.768953, 1.931403], [5.767592, 3.846606, 1.931403], [5.767592, 5.768953, 0.005775], [3.843903, 3.845265, 3.848536], [3.846963, 5.768953, 5.772225], [5.767592, 3.848325, 5.772225], [5.767592, 5.768953, 3.851596], [3.843903, 3.845265, 7.695914], [3.845245, 5.768953, 9.613047], [5.767592, 3.846606, 9.613047], [5.767592, 5.768953, 7.692854], [3.854433, 7.682112, 0.005775], [3.842544, 9.612937, 1.928241], [5.767592, 7.6913, 1.931403], [5.767592, 9.614529, 0.005775], [3.843903, 7.692642, 3.848536], [3.845245, 9.609775, 5.772225], [5.767592, 7.689582, 5.772225], [5.767592, 9.609775, 3.849878], [3.843903, 7.692642, 7.695914], [3.842544, 9.612937, 9.616209], [5.767592, 7.6913, 9.613047], [5.767592, 9.609775, 7.694572], [7.700519, 0.002503, 0.005775], [7.692639, 1.924969, 1.928241], [9.618291, 0.002503, 1.921526], [9.618291, 1.918254, 0.005775], [7.680751, 0.002503, 3.859066], [7.689939, 1.928131, 5.772225], [9.613167, 0.002503, 5.772225], [9.611576, 1.924969, 3.847177], [7.680751, 0.002503, 7.685384], [7.692639, 1.924969, 9.616209], [9.618291, 0.002503, 9.622924], [9.611576, 1.924969, 7.697273], [7.680751, 3.855794, 0.005775], [7.689939, 5.768953, 1.931403], [9.611576, 3.843905, 1.928241], [9.613167, 5.768953, 0.005775], [7.69128, 3.845265, 3.848536], [7.68822, 5.768953, 5.772225], [9.608414, 3.846606, 5.772225], [9.608414, 5.768953, 3.849878], [7.69128, 3.845265, 7.695914], [7.689939, 5.768953, 9.613047], [9.611576, 3.843905, 9.616209], [9.608414, 5.768953, 7.694572], [7.680751, 7.682112, 0.005775], [7.692639, 9.612937, 1.928241], [9.611576, 7.694001, 1.928241], [9.618291, 9.619652, 0.005775], [7.69128, 7.692642, 3.848536], [7.689939, 9.609775, 5.772225], [9.608414, 7.6913, 5.772225], [9.611576, 9.612937, 3.847177], [7.69128, 7.692642, 7.695914], [7.692639, 9.612937, 9.616209], [9.611576, 7.694001, 9.616209], [9.611576, 9.612937, 7.697273]]}}, {"cell": "clean Σ5(210) tilt boundary", "k_mesh": [4, 4, 2], "energy_eV": -1051473.5005912539, "stress_GPa": [[4.3526, 0.0093, -0.1325], [0.0093, 4.9771, -0.5506], [-0.1325, -0.5506, -0.8542]], "total_site_moment_bohr_magnetons": 0.0, "start_made_by": "relaxation in the learned potential PET-OMat", "start_angstrom": {"symbols": ["Ir", "Ir", "Ir", "Ir", "Ir", "Ir", "Ir", "Ir", "Ir", "Ir", "Ir", "Ir", "Ir", "Ir", "Ir", "Ir", "Ir", "Ir", "Ir", "Ir", "Ir", "Ir", "Ir", "Ir", "Ir", "Ir", "Ir", "Ir", "Ir", "Ir", "Ir", "Ir", "Ir", "Ir", "Ir", "Ir", "Ir", "Ir", "Ir", "Ir", "Ir", "Ir", "Ir", "Ir", "Ir", "Ir", "Ir", "Ir", "Ir", "Ir", "Ir", "Ir", "Ir", "Ir", "Ir", "Ir", "Ir", "Ir", "Ir", "Ir", "Ir", "Ir", "Ir", "Ir", "Ir", "Ir", "Ir", "Ir", "Ir", "Ir", "Ir", "Ir", "Ir", "Ir", "Ir", "Ir", "Ir", "Ir", "Ir", "Ir", "Ir", "Ir", "Ir", "Ir", "Ir", "Ir", "Ir", "Ir"], "cell": [[7.6886, 0.0, 0.0], [0.0, 8.596116, 0.0], [1.890114, -0.787977, 19.69206]], "positions": [[5.745089, 3.503248, 15.555771], [5.747424, 0.955729, 16.19717], [3.823644, 2.66085, 17.117439], [3.823365, 0.11737, 18.029207], [5.74536, 1.806899, 18.804414], [9.588914, -0.77176, 19.70333], [1.931605, 1.735617, 0.910186], [3.853599, 3.425146, 1.685393], [3.85332, 0.881667, 2.597161], [1.929541, 2.586787, 3.51743], [1.931875, 0.039269, 4.158829], [3.830864, 1.742707, 14.346239], [5.760221, 3.463011, 13.145209], [1.914911, 0.926556, 12.472252], [3.837182, 2.613787, 11.614304], [3.838353, 0.076797, 10.681749], [1.916332, 1.771258, 9.8573], [3.838612, 3.46572, 9.032851], [3.839782, 0.92873, 8.100296], [5.762053, 2.61596, 7.242348], [1.916743, 0.079505, 6.569391], [3.8461, 1.79981, 5.368361], [7.667239, 7.801306, 15.555771], [7.669574, 5.253787, 16.19717], [5.745794, 6.958908, 17.117439], [5.745515, 4.415428, 18.029207], [7.66751, 6.104957, 18.804414], [3.822464, 3.526299, 19.70333], [3.853755, 6.033675, 0.910186], [5.775749, 7.723204, 1.685393], [5.77547, 5.179725, 2.597161], [3.851691, 6.884845, 3.51743], [3.854025, 4.337327, 4.158829], [5.753014, 6.040765, 14.346239], [7.682371, 7.761069, 13.145209], [3.837061, 5.224614, 12.472252], [5.759332, 6.911845, 11.614304], [5.760503, 4.374855, 10.681749], [3.838482, 6.069316, 9.8573], [5.760762, 7.763778, 9.032851], [5.761932, 5.226788, 8.100296], [7.684203, 6.914018, 7.242348], [3.838893, 4.377563, 6.569391], [5.76825, 6.097868, 5.368361], [1.900789, 3.503248, 15.555771], [1.903124, 0.955729, 16.19717], [7.667944, 2.66085, 17.117439], [7.667665, 0.11737, 18.029207], [1.90106, 1.806899, 18.804414], [5.744614, -0.77176, 19.70333], [5.775905, 1.735617, 0.910186], [7.697899, 3.425146, 1.685393], [7.69762, 0.881667, 2.597161], [5.773841, 2.586787, 3.51743], [5.776175, 0.039269, 4.158829], [7.675164, 1.742707, 14.346239], [1.915921, 3.463011, 13.145209], [5.759211, 0.926556, 12.472252], [7.681482, 2.613787, 11.614304], [7.682653, 0.076797, 10.681749], [5.760632, 1.771258, 9.8573], [7.682912, 3.46572, 9.032851], [7.684082, 0.92873, 8.100296], [1.917753, 2.61596, 7.242348], [5.761043, 0.079505, 6.569391], [7.6904, 1.79981, 5.368361], [3.822939, 7.801306, 15.555771], [3.825274, 5.253787, 16.19717], [1.901494, 6.958908, 17.117439], [1.901215, 4.415428, 18.029207], [3.82321, 6.104957, 18.804414], [7.666764, 3.526299, 19.70333], [7.698055, 6.033675, 0.910186], [1.931449, 7.723204, 1.685393], [1.93117, 5.179725, 2.597161], [7.695991, 6.884845, 3.51743], [7.698325, 4.337327, 4.158829], [1.908714, 6.040765, 14.346239], [3.838071, 7.761069, 13.145209], [7.681361, 5.224614, 12.472252], [1.915032, 6.911845, 11.614304], [1.916203, 4.374855, 10.681749], [7.682782, 6.069316, 9.8573], [1.916462, 7.763778, 9.032851], [1.917632, 5.226788, 8.100296], [3.839903, 6.914018, 7.242348], [7.683193, 4.377563, 6.569391], [1.92395, 6.097868, 5.368361]]}, "relaxed_by_dft_angstrom": {"symbols": ["Ir", "Ir", "Ir", "Ir", "Ir", "Ir", "Ir", "Ir", "Ir", "Ir", "Ir", "Ir", "Ir", "Ir", "Ir", "Ir", "Ir", "Ir", "Ir", "Ir", "Ir", "Ir", "Ir", "Ir", "Ir", "Ir", "Ir", "Ir", "Ir", "Ir", "Ir", "Ir", "Ir", "Ir", "Ir", "Ir", "Ir", "Ir", "Ir", "Ir", "Ir", "Ir", "Ir", "Ir", "Ir", "Ir", "Ir", "Ir", "Ir", "Ir", "Ir", "Ir", "Ir", "Ir", "Ir", "Ir", "Ir", "Ir", "Ir", "Ir", "Ir", "Ir", "Ir", "Ir", "Ir", "Ir", "Ir", "Ir", "Ir", "Ir", "Ir", "Ir", "Ir", "Ir", "Ir", "Ir", "Ir", "Ir", "Ir", "Ir", "Ir", "Ir", "Ir", "Ir", "Ir", "Ir", "Ir", "Ir"], "cell": [[7.6886, 0.0, 0.0], [0.0, 8.596116, 0.0], [1.890114, -0.787977, 19.69206]], "positions": [[5.74507, 3.507151, 15.552543], [5.747005, 0.956034, 16.211395], [3.823816, 2.675228, 17.130633], [3.823173, 0.119091, 18.03017], [5.745044, 1.812595, 18.803664], [9.588914, -0.771759, 19.70333], [1.93192, 1.729922, 0.910936], [3.853791, 3.423425, 1.68443], [3.853148, 0.867288, 2.583967], [1.929959, 2.586482, 3.503205], [1.931894, 0.035366, 4.162057], [3.831095, 1.735178, 14.336162], [5.760134, 3.450643, 13.148311], [1.9144, 0.919624, 12.457436], [3.837119, 2.622709, 11.604818], [3.838188, 0.066675, 10.683471], [1.916332, 1.771258, 9.8573], [3.838776, 3.475842, 9.031129], [3.839846, 0.919807, 8.109782], [5.762564, 2.622892, 7.257164], [1.91683, 0.091873, 6.566289], [3.84587, 1.807338, 5.378438], [7.66722, 7.805209, 15.552543], [7.669155, 5.254092, 16.211395], [5.745966, 6.973286, 17.130633], [5.745323, 4.417149, 18.03017], [7.667194, 6.110653, 18.803664], [3.822464, 3.526299, 19.70333], [3.85407, 6.02798, 0.910936], [5.775941, 7.721483, 1.68443], [5.775298, 5.165346, 2.583967], [3.852109, 6.88454, 3.503205], [3.854044, 4.333424, 4.162057], [5.753245, 6.033236, 14.336162], [7.682284, 7.748701, 13.148311], [3.83655, 5.217682, 12.457436], [5.759269, 6.920767, 11.604818], [5.760338, 4.364733, 10.683471], [3.838482, 6.069316, 9.8573], [5.760926, 7.7739, 9.031129], [5.761996, 5.217865, 8.109782], [7.684714, 6.92095, 7.257164], [3.83898, 4.389931, 6.566289], [5.76802, 6.105396, 5.378438], [1.90077, 3.507151, 15.552543], [1.902705, 0.956034, 16.211395], [7.668116, 2.675228, 17.130633], [7.667473, 0.119091, 18.03017], [1.900744, 1.812595, 18.803664], [5.744614, -0.771759, 19.70333], [5.77622, 1.729922, 0.910936], [7.698091, 3.423425, 1.68443], [7.697448, 0.867288, 2.583967], [5.774259, 2.586482, 3.503205], [5.776194, 0.035366, 4.162057], [7.675395, 1.735178, 14.336162], [1.915834, 3.450643, 13.148311], [5.7587, 0.919624, 12.457436], [7.681419, 2.622709, 11.604818], [7.682488, 0.066675, 10.683471], [5.760632, 1.771258, 9.8573], [7.683076, 3.475842, 9.031129], [7.684146, 0.919807, 8.109782], [1.918264, 2.622892, 7.257164], [5.76113, 0.091873, 6.566289], [7.69017, 1.807338, 5.378438], [3.82292, 7.805209, 15.552543], [3.824855, 5.254092, 16.211395], [1.901666, 6.973286, 17.130633], [1.901023, 4.417149, 18.03017], [3.822894, 6.110653, 18.803664], [7.666764, 3.526299, 19.70333], [7.69837, 6.02798, 0.910936], [1.931641, 7.721483, 1.68443], [1.930998, 5.165346, 2.583967], [7.696409, 6.88454, 3.503205], [7.698344, 4.333424, 4.162057], [1.908945, 6.033236, 14.336162], [3.837984, 7.748701, 13.148311], [7.68085, 5.217682, 12.457436], [1.914969, 6.920767, 11.604818], [1.916038, 4.364733, 10.683471], [7.682782, 6.069316, 9.8573], [1.916626, 7.7739, 9.031129], [1.917696, 5.217865, 8.109782], [3.840414, 6.92095, 7.257164], [7.68328, 4.389931, 6.566289], [1.92372, 6.105396, 5.378438]]}}, {"cell": "Σ5(210) tilt boundary with one Al", "site": "in place of one Ir, 0.1 Å from site 2, 10 neighbours at 2.39–2.94 Å and the next at 3.66", "energy_from_the_grain_eV": -0.53, "k_mesh": [4, 4, 2], "energy_eV": -1040067.3768605748, "stress_GPa": [[4.359, 0.0107, -0.1308], [0.0107, 4.7783, -0.1814], [-0.1308, -0.1814, 0.2879]], "total_site_moment_bohr_magnetons": 0.0, "start_made_by": "relaxation in the learned potential PET-OMat", "start_angstrom": {"symbols": ["Ir", "Ir", "Ir", "Ir", "Ir", "Ir", "Ir", "Ir", "Ir", "Ir", "Ir", "Ir", "Ir", "Ir", "Ir", "Ir", "Ir", "Ir", "Ir", "Ir", "Ir", "Ir", "Ir", "Ir", "Ir", "Ir", "Ir", "Ir", "Ir", "Ir", "Ir", "Ir", "Ir", "Ir", "Ir", "Ir", "Ir", "Ir", "Ir", "Ir", "Ir", "Ir", "Ir", "Ir", "Ir", "Ir", "Ir", "Ir", "Ir", "Ir", "Ir", "Ir", "Ir", "Ir", "Ir", "Ir", "Ir", "Ir", "Ir", "Ir", "Ir", "Ir", "Ir", "Ir", "Ir", "Ir", "Ir", "Ir", "Ir", "Ir", "Ir", "Ir", "Ir", "Ir", "Ir", "Ir", "Ir", "Ir", "Al", "Ir", "Ir", "Ir", "Ir", "Ir", "Ir", "Ir", "Ir", "Ir"], "cell": [[7.6886, 0.0, 0.0], [0.0, 8.596116, 0.0], [1.890114, -0.787977, 19.69206]], "positions": [[5.748884, 3.457701, 15.558684], [5.73772, 0.917939, 16.19985], [3.826416, 2.62931, 17.132343], [3.825781, 0.076362, 18.023463], [5.75058, 1.770373, 18.800032], [9.589561, -0.810798, 19.701114], [1.935376, 1.687376, 0.896578], [3.856329, 3.385375, 1.685746], [3.855216, 0.832182, 2.584197], [1.937328, 2.555445, 3.50289], [1.933949, -0.002891, 4.16646], [3.829991, 1.710951, 14.323138], [5.76091, 3.507602, 13.161205], [1.871554, 0.984172, 12.445669], [3.834229, 2.640722, 11.637777], [3.835431, 0.117057, 10.702246], [1.915249, 1.818771, 9.864807], [3.835778, 3.529178, 9.045637], [3.836597, 0.974915, 8.102613], [5.764459, 2.666455, 7.263648], [1.91111, 0.138947, 6.572991], [3.842203, 1.819723, 5.431687], [7.669526, 7.767063, 15.554767], [7.671275, 5.22156, 16.222823], [5.745751, 6.93296, 17.111914], [5.748569, 4.376319, 18.028221], [7.67051, 6.07452, 18.801778], [3.824659, 3.489025, 19.703818], [3.857923, 5.989913, 0.90973], [5.77939, 7.684532, 1.683474], [5.778189, 5.13197, 2.587338], [3.854996, 6.856883, 3.50734], [3.856575, 4.298812, 4.171255], [5.751709, 6.030106, 14.36765], [7.678565, 7.813436, 13.157143], [3.833927, 5.240117, 12.441691], [5.742628, 6.976772, 11.665108], [5.761096, 4.415952, 10.698856], [3.835216, 6.127074, 9.904778], [5.749957, 7.826311, 9.050159], [5.764392, 5.271693, 8.131043], [7.68183, 6.97013, 7.25576], [3.835363, 4.444469, 6.580176], [5.763148, 6.118528, 5.405215], [1.902195, 3.457586, 15.558648], [1.916776, 0.918037, 16.200258], [7.670396, 2.634449, 17.131808], [7.670118, 0.07756, 18.028185], [1.900899, 1.769909, 18.799089], [5.748948, -0.811149, 19.701116], [5.778972, 1.691315, 0.913111], [7.701739, 3.384653, 1.683153], [7.701527, 0.83523, 2.585758], [5.773214, 2.557604, 3.510372], [5.781138, -0.001118, 4.167109], [7.673572, 1.741951, 14.391143], [1.908083, 3.507827, 13.161225], [5.79567, 0.984639, 12.44552], [7.678992, 2.718349, 11.57772], [7.679256, 0.115844, 10.693772], [5.755192, 1.818902, 9.864605], [7.679917, 3.524795, 9.021396], [7.681084, 0.957207, 8.122997], [1.910504, 2.666479, 7.262867], [5.759155, 0.138415, 6.573467], [7.687452, 1.814628, 5.392134], [3.827238, 7.740201, 15.501395], [3.827277, 5.217246, 16.196102], [1.907405, 6.932748, 17.11035], [1.903427, 4.376508, 18.027473], [3.825589, 6.072484, 18.795253], [7.669638, 3.487779, 19.7074], [7.700667, 5.989332, 0.909612], [1.934259, 7.684325, 1.68013], [1.93431, 5.13079, 2.583367], [7.69962, 6.854034, 3.504994], [7.702933, 4.292042, 4.166854], [1.905509, 6.030142, 14.367886], [3.834696, 7.865719, 13.125907], [7.677796, 5.272145, 12.485982], [1.926063, 6.976839, 11.664461], [1.90929, 4.415513, 10.69872], [7.680091, 6.11273, 9.84741], [1.92157, 7.826493, 9.049508], [1.909276, 5.271389, 8.130999], [3.837484, 6.961407, 7.278281], [7.679428, 4.450889, 6.571525], [1.922681, 6.117077, 5.403836]]}, "relaxed_by_dft_angstrom": {"symbols": ["Ir", "Ir", "Ir", "Ir", "Ir", "Ir", "Ir", "Ir", "Ir", "Ir", "Ir", "Ir", "Ir", "Ir", "Ir", "Ir", "Ir", "Ir", "Ir", "Ir", "Ir", "Ir", "Ir", "Ir", "Ir", "Ir", "Ir", "Ir", "Ir", "Ir", "Ir", "Ir", "Ir", "Ir", "Ir", "Ir", "Ir", "Ir", "Ir", "Ir", "Ir", "Ir", "Ir", "Ir", "Ir", "Ir", "Ir", "Ir", "Ir", "Ir", "Ir", "Ir", "Ir", "Ir", "Ir", "Ir", "Ir", "Ir", "Ir", "Ir", "Ir", "Ir", "Ir", "Ir", "Ir", "Ir", "Ir", "Ir", "Ir", "Ir", "Ir", "Ir", "Ir", "Ir", "Ir", "Ir", "Ir", "Ir", "Al", "Ir", "Ir", "Ir", "Ir", "Ir", "Ir", "Ir", "Ir", "Ir"], "cell": [[7.6886, 0.0, 0.0], [0.0, 8.596116, 0.0], [1.890114, -0.787977, 19.69206]], "positions": [[5.747851, 3.449908, 15.558991], [5.735137, 0.914783, 16.194572], [3.824865, 2.626319, 17.133292], [3.824531, 0.071913, 18.019018], [5.748609, 1.763835, 18.797321], [9.588969, -0.815345, 19.698394], [1.93378, 1.683193, 0.897869], [3.855822, 3.380055, 1.68377], [3.854562, 0.828605, 2.582031], [1.933424, 2.55306, 3.504075], [1.932422, -0.006644, 4.166384], [3.830922, 1.691533, 14.332467], [5.76463, 3.515681, 13.160323], [1.875917, 0.990105, 12.450797], [3.835561, 2.652829, 11.623767], [3.836715, 0.128729, 10.700603], [1.918546, 1.825626, 9.866681], [3.837527, 3.528448, 9.043056], [3.838301, 0.982711, 8.097333], [5.765791, 2.672275, 7.262088], [1.915198, 0.143709, 6.573094], [3.841661, 1.822256, 5.433422], [7.669041, 7.770352, 15.558064], [7.670266, 5.217792, 16.209599], [5.744505, 6.926163, 17.10599], [5.748365, 4.370432, 18.026399], [7.668946, 6.066929, 18.799327], [3.823371, 3.483668, 19.706045], [3.856064, 5.985193, 0.905837], [5.776995, 7.679818, 1.682627], [5.776056, 5.129536, 2.587568], [3.853436, 6.852565, 3.506827], [3.853702, 4.292876, 4.172947], [5.753032, 6.035085, 14.379821], [7.680736, 7.817745, 13.158416], [3.835099, 5.240793, 12.449376], [5.736759, 6.979417, 11.66568], [5.762546, 4.423492, 10.697384], [3.836718, 6.132381, 9.903047], [5.754028, 7.83569, 9.049562], [5.769181, 5.278258, 8.130891], [7.683125, 6.976333, 7.253379], [3.838135, 4.453732, 6.584152], [5.759169, 6.124297, 5.413762], [1.901315, 3.45007, 15.559241], [1.916558, 0.914525, 16.194289], [7.66932, 2.633254, 17.131165], [7.668766, 0.071492, 18.029175], [1.900209, 1.763625, 18.796724], [5.747246, -0.816031, 19.698111], [5.777359, 1.685413, 0.910045], [7.699135, 3.378995, 1.68046], [7.698903, 0.832433, 2.584191], [5.773227, 2.556426, 3.50882], [5.780007, -0.005036, 4.167236], [7.673533, 1.740663, 14.401326], [1.908475, 3.515339, 13.160694], [5.795259, 0.990584, 12.450681], [7.680272, 2.713404, 11.589562], [7.681087, 0.120521, 10.695282], [5.75503, 1.825878, 9.866813], [7.681524, 3.526381, 9.021952], [7.682499, 0.959569, 8.124039], [1.912258, 2.67183, 7.262273], [5.759293, 0.143911, 6.573022], [7.689369, 1.817086, 5.397579], [3.825677, 7.725722, 15.504201], [3.826099, 5.209356, 16.203245], [1.905819, 6.926321, 17.105488], [1.900931, 4.371256, 18.026555], [3.824119, 6.065525, 18.796079], [7.668075, 3.483782, 19.708479], [7.699115, 5.984787, 0.907045], [1.933142, 7.680187, 1.679285], [1.932874, 5.129487, 2.582263], [7.696803, 6.852129, 3.508834], [7.702061, 4.290179, 4.167267], [1.905184, 6.035156, 14.380819], [3.836044, 7.867693, 13.122548], [7.679401, 5.280774, 12.477931], [1.934348, 6.979381, 11.664555], [1.910739, 4.42281, 10.6972], [7.681376, 6.119183, 9.842201], [1.920576, 7.835404, 9.048957], [1.907865, 5.278061, 8.130819], [3.839289, 6.967374, 7.272851], [7.681799, 4.452528, 6.568659], [1.928894, 6.122399, 5.411702]]}}, {"cell": "Σ5(210) tilt boundary with one Al", "site": "in place of one Ir, 0.1 Å from site 1, 10 neighbours at 2.39–2.98 Å and the next at 3.62", "energy_from_the_grain_eV": -0.39, "k_mesh": [4, 4, 2], "energy_eV": -1040067.2385777173, "stress_GPa": [[4.2983, 0.0107, -0.1319], [0.0107, 4.7928, -0.5051], [-0.1319, -0.5051, 0.2142]], "total_site_moment_bohr_magnetons": 0.0, "start_made_by": "relaxation in the learned potential PET-OMat", "start_angstrom": {"symbols": ["Ir", "Ir", "Ir", "Ir", "Ir", "Ir", "Ir", "Ir", "Ir", "Ir", "Ir", "Ir", "Ir", "Ir", "Ir", "Ir", "Ir", "Ir", "Ir", "Ir", "Ir", "Ir", "Al", "Ir", "Ir", "Ir", "Ir", "Ir", "Ir", "Ir", "Ir", "Ir", "Ir", "Ir", "Ir", "Ir", "Ir", "Ir", "Ir", "Ir", "Ir", "Ir", "Ir", "Ir", "Ir", "Ir", "Ir", "Ir", "Ir", "Ir", "Ir", "Ir", "Ir", "Ir", "Ir", "Ir", "Ir", "Ir", "Ir", "Ir", "Ir", "Ir", "Ir", "Ir", "Ir", "Ir", "Ir", "Ir", "Ir", "Ir", "Ir", "Ir", "Ir", "Ir", "Ir", "Ir", "Ir", "Ir", "Ir", "Ir", "Ir", "Ir", "Ir", "Ir", "Ir", "Ir", "Ir", "Ir"], "cell": [[7.6886, 0.0, 0.0], [0.0, 8.596116, 0.0], [1.890114, -0.787977, 19.69206]], "positions": [[5.740108, 3.553689, 15.549059], [5.70797, 1.009108, 16.237412], [3.825127, 2.758204, 17.166404], [3.824745, 0.161187, 18.031105], [5.748959, 1.852849, 18.808912], [9.584495, -0.732076, 19.693881], [1.9334, 1.768938, 0.907526], [3.857242, 3.46713, 1.692086], [3.852889, 0.903309, 2.587707], [1.931112, 2.623306, 3.506884], [1.933452, 0.083611, 4.168484], [3.831226, 1.727715, 14.296995], [5.756347, 3.398124, 13.153182], [1.903541, 0.876416, 12.485275], [3.835374, 2.576652, 11.615377], [3.836266, 0.021754, 10.697724], [1.917894, 1.72568, 9.872051], [3.836735, 3.431389, 9.041039], [3.838355, 0.877374, 8.120088], [5.761272, 2.584051, 7.268557], [1.909679, 0.042949, 6.574511], [3.846954, 1.808447, 5.365264], [7.670222, 7.899433, 15.586816], [7.669895, 5.27333, 16.242684], [5.752918, 7.011688, 17.087264], [5.74469, 4.45738, 18.024994], [7.668374, 6.161731, 18.776184], [3.823676, 3.56554, 19.718415], [3.849111, 6.077617, 0.897888], [5.777589, 7.761013, 1.682976], [5.77702, 5.206544, 2.583082], [3.853445, 6.920271, 3.503618], [3.853943, 4.379605, 4.166521], [5.754701, 6.020861, 14.321076], [7.679348, 7.689695, 13.210146], [3.834793, 5.179061, 12.460851], [5.762265, 6.876504, 11.636786], [5.758901, 4.32095, 10.696636], [3.836736, 6.028157, 9.868247], [5.757343, 7.729841, 9.046768], [5.759764, 5.176064, 8.12516], [7.682062, 6.881802, 7.27332], [3.836322, 4.34371, 6.571849], [5.768871, 6.105495, 5.362186], [1.907106, 3.553599, 15.549189], [1.943662, 1.008581, 16.23727], [7.669151, 2.680584, 17.101101], [7.669239, 0.161093, 18.020089], [1.899953, 1.852971, 18.809181], [5.75226, -0.731616, 19.69359], [5.777822, 1.774328, 0.915112], [7.697903, 3.466995, 1.692921], [7.700822, 0.902571, 2.587312], [5.776537, 2.618553, 3.48833], [5.777134, 0.076728, 4.165248], [7.674911, 1.709025, 14.358401], [1.915236, 3.398166, 13.153222], [5.765576, 0.876612, 12.485506], [7.67967, 2.570017, 11.618442], [7.680424, 0.020412, 10.70086], [5.755323, 1.725994, 9.871879], [7.681465, 3.431835, 9.04523], [7.682079, 0.871856, 8.139599], [1.91581, 2.583169, 7.270647], [5.763337, 0.045903, 6.572022], [7.689925, 1.806868, 5.37168], [3.823422, 7.860115, 15.5528], [3.826485, 5.295919, 16.193355], [1.897756, 7.011779, 17.089117], [1.905328, 4.457263, 18.024806], [3.824993, 6.146464, 18.828909], [7.668403, 3.566926, 19.697937], [7.706904, 6.077859, 0.897685], [1.933539, 7.770747, 1.69598], [1.932533, 5.202987, 2.586456], [7.698315, 6.920418, 3.503696], [7.701078, 4.379989, 4.167374], [1.9073, 6.020038, 14.321926], [3.835597, 7.703606, 13.157104], [7.679189, 5.178407, 12.488015], [1.908485, 6.876457, 11.637447], [1.913748, 4.32137, 10.696913], [7.680714, 6.026923, 9.874943], [1.91632, 7.72922, 9.048653], [1.916347, 5.176522, 8.125168], [3.839268, 6.88437, 7.269748], [7.680961, 4.34187, 6.573663], [1.923705, 6.106332, 5.374247]]}, "relaxed_by_dft_angstrom": {"symbols": ["Ir", "Ir", "Ir", "Ir", "Ir", "Ir", "Ir", "Ir", "Ir", "Ir", "Ir", "Ir", "Ir", "Ir", "Ir", "Ir", "Ir", "Ir", "Ir", "Ir", "Ir", "Ir", "Al", "Ir", "Ir", "Ir", "Ir", "Ir", "Ir", "Ir", "Ir", "Ir", "Ir", "Ir", "Ir", "Ir", "Ir", "Ir", "Ir", "Ir", "Ir", "Ir", "Ir", "Ir", "Ir", "Ir", "Ir", "Ir", "Ir", "Ir", "Ir", "Ir", "Ir", "Ir", "Ir", "Ir", "Ir", "Ir", "Ir", "Ir", "Ir", "Ir", "Ir", "Ir", "Ir", "Ir", "Ir", "Ir", "Ir", "Ir", "Ir", "Ir", "Ir", "Ir", "Ir", "Ir", "Ir", "Ir", "Ir", "Ir", "Ir", "Ir", "Ir", "Ir", "Ir", "Ir", "Ir", "Ir"], "cell": [[7.6886, 0.0, 0.0], [0.0, 8.596116, 0.0], [1.890114, -0.787977, 19.69206]], "positions": [[5.73616, 3.560311, 15.552646], [5.709634, 1.011745, 16.223791], [3.823618, 2.751778, 17.151563], [3.823488, 0.162345, 18.027687], [5.74848, 1.855448, 18.80779], [9.586139, -0.725025, 19.692991], [1.932239, 1.774304, 0.905025], [3.855224, 3.473466, 1.692273], [3.851838, 0.909636, 2.589377], [1.93019, 2.624988, 3.50409], [1.932641, 0.090664, 4.169881], [3.832741, 1.719638, 14.293383], [5.762781, 3.395691, 13.157154], [1.905705, 0.877352, 12.484548], [3.836467, 2.575884, 11.620314], [3.83771, 0.017784, 10.693594], [1.918998, 1.721136, 9.87269], [3.837793, 3.425799, 9.043799], [3.839088, 0.872934, 8.122153], [5.762327, 2.580122, 7.268018], [1.913296, 0.03328, 6.576865], [3.846934, 1.804621, 5.356679], [7.667736, 7.894581, 15.595408], [7.669202, 5.269386, 16.242012], [5.756581, 7.007848, 17.087344], [5.744244, 4.461538, 18.02852], [7.667817, 6.167571, 18.782249], [3.822867, 3.565469, 19.718072], [3.846841, 6.084449, 0.898319], [5.775902, 7.768884, 1.687199], [5.775548, 5.21149, 2.579814], [3.854647, 6.923638, 3.499216], [3.851565, 4.387655, 4.167223], [5.749868, 6.023982, 14.317579], [7.680228, 7.689138, 13.212942], [3.83577, 5.178506, 12.473356], [5.764505, 6.871021, 11.646155], [5.759863, 4.318877, 10.701013], [3.83721, 6.022124, 9.871859], [5.759534, 7.722593, 9.052], [5.760047, 5.172163, 8.130085], [7.68273, 6.877849, 7.27173], [3.839776, 4.335977, 6.573002], [5.7707, 6.103793, 5.354235], [1.909944, 3.559477, 15.552551], [1.940489, 1.011215, 16.223671], [7.66853, 2.689553, 17.112674], [7.66765, 0.166823, 18.019473], [1.898199, 1.855404, 18.808509], [5.748258, -0.724693, 19.692768], [5.776586, 1.780349, 0.917478], [7.697238, 3.472602, 1.69347], [7.699241, 0.908968, 2.589647], [5.774469, 2.625164, 3.492065], [5.77603, 0.08917, 4.167098], [7.675879, 1.683173, 14.329805], [1.912312, 3.396536, 13.157118], [5.766429, 0.877108, 12.484572], [7.681108, 2.565173, 11.619942], [7.681621, 0.016766, 10.704178], [5.756568, 1.721508, 9.871322], [7.682751, 3.424114, 9.046224], [7.683275, 0.868791, 8.137015], [1.91708, 2.579786, 7.268233], [5.762468, 0.034139, 6.574003], [7.692212, 1.804476, 5.360898], [3.82389, 7.859535, 15.554351], [3.825167, 5.301038, 16.199128], [1.891677, 7.007812, 17.08723], [1.903109, 4.461467, 18.028673], [3.823146, 6.145922, 18.835158], [7.666909, 3.565192, 19.697741], [7.706189, 6.084294, 0.898269], [1.932205, 7.777251, 1.698273], [1.931206, 5.210359, 2.592229], [7.693928, 6.924935, 3.497863], [7.700712, 4.390762, 4.168379], [1.914527, 6.023391, 14.317517], [3.836802, 7.71424, 13.155357], [7.680357, 5.177114, 12.481455], [1.90808, 6.871618, 11.646741], [1.915049, 4.31894, 10.700857], [7.682291, 6.022222, 9.871895], [1.916349, 7.721375, 9.052327], [1.917931, 5.172817, 8.127923], [3.841038, 6.880433, 7.267645], [7.68036, 4.332285, 6.57475], [1.924934, 6.104888, 5.36365]]}}, {"cell": "Σ5(210) tilt boundary with one Al", "site": "in place of one Ir, 0.1 Å from site 7, 12 neighbours at 2.55–2.88 Å and the next at 3.72", "energy_from_the_grain_eV": -0.313, "k_mesh": [4, 4, 2], "energy_eV": -1040067.1699069814, "stress_GPa": [[4.5819, 0.0088, -0.1449], [0.0088, 5.0484, -0.2376], [-0.1449, -0.2376, -0.4668]], "total_site_moment_bohr_magnetons": 0.0, "start_made_by": "relaxation in the learned potential PET-OMat", "start_angstrom": {"symbols": ["Ir", "Ir", "Ir", "Ir", "Ir", "Ir", "Ir", "Ir", "Ir", "Ir", "Ir", "Ir", "Ir", "Ir", "Ir", "Ir", "Ir", "Ir", "Al", "Ir", "Ir", "Ir", "Ir", "Ir", "Ir", "Ir", "Ir", "Ir", "Ir", "Ir", "Ir", "Ir", "Ir", "Ir", "Ir", "Ir", "Ir", "Ir", "Ir", "Ir", "Ir", "Ir", "Ir", "Ir", "Ir", "Ir", "Ir", "Ir", "Ir", "Ir", "Ir", "Ir", "Ir", "Ir", "Ir", "Ir", "Ir", "Ir", "Ir", "Ir", "Ir", "Ir", "Ir", "Ir", "Ir", "Ir", "Ir", "Ir", "Ir", "Ir", "Ir", "Ir", "Ir", "Ir", "Ir", "Ir", "Ir", "Ir", "Ir", "Ir", "Ir", "Ir", "Ir", "Ir", "Ir", "Ir", "Ir", "Ir"], "cell": [[7.6886, 0.0, 0.0], [0.0, 8.596116, 0.0], [1.890114, -0.787977, 19.69206]], "positions": [[5.746206, 3.51504, 15.554044], [5.747198, 0.962086, 16.217738], [3.825473, 2.682469, 17.135533], [3.82466, 0.126124, 18.030945], [5.745514, 1.821544, 18.810443], [9.590143, -0.760874, 19.711313], [1.931989, 1.740963, 0.918016], [3.855037, 3.435788, 1.689954], [3.854408, 0.880319, 2.592818], [1.926374, 2.603905, 3.500886], [1.94255, 0.056768, 4.178077], [3.830373, 1.739179, 14.338476], [5.761482, 3.438533, 13.1453], [1.912496, 0.910336, 12.469587], [3.836088, 2.607162, 11.595174], [3.83697, 0.051219, 10.656623], [1.912524, 1.76335, 9.873149], [3.837922, 3.448325, 9.021403], [3.836818, 0.923662, 8.0925], [5.762843, 2.609501, 7.266166], [1.939009, 0.094825, 6.593061], [3.846236, 1.838686, 5.35016], [7.668163, 7.813242, 15.558215], [7.670361, 5.26109, 16.219595], [5.74723, 6.980195, 17.137197], [5.747184, 4.425474, 18.035418], [7.668208, 6.120901, 18.81263], [3.823858, 3.537568, 19.708278], [3.855341, 6.04056, 0.918644], [5.778237, 7.734689, 1.693783], [5.778083, 5.18121, 2.589901], [3.853204, 6.901574, 3.516277], [3.855109, 4.357207, 4.161064], [5.754589, 6.031058, 14.346383], [7.680642, 7.741108, 13.153577], [3.835073, 5.216622, 12.463127], [5.758292, 6.915821, 11.616396], [5.760061, 4.361504, 10.683284], [3.83716, 6.075468, 9.867108], [5.760077, 7.761307, 9.039714], [5.754823, 5.204617, 8.114399], [7.683414, 6.920496, 7.282472], [3.836784, 4.359383, 6.566632], [5.770349, 6.100125, 5.393427], [1.901866, 3.514887, 15.554266], [1.905013, 0.962025, 16.217703], [7.668977, 2.681263, 17.135338], [7.668681, 0.127255, 18.037689], [1.902806, 1.821521, 18.807177], [5.745355, -0.761567, 19.710276], [5.778476, 1.741136, 0.917935], [7.699205, 3.438451, 1.681769], [7.698332, 0.879491, 2.603841], [5.780452, 2.604021, 3.501015], [5.766736, 0.056773, 4.179275], [7.674356, 1.737212, 14.351985], [1.910985, 3.438536, 13.145473], [5.758342, 0.910326, 12.468915], [7.68057, 2.617101, 11.603214], [7.681455, 0.055655, 10.68892], [5.76083, 1.76334, 9.872307], [7.681368, 3.464576, 9.031384], [7.683054, 0.911532, 8.094992], [1.915869, 2.609444, 7.266278], [5.735644, 0.09554, 6.594878], [7.690822, 1.819356, 5.367014], [3.824001, 7.801598, 15.552884], [3.826183, 5.258159, 16.219154], [1.902844, 6.98004, 17.137065], [1.901836, 4.425901, 18.035669], [3.824419, 6.120827, 18.812218], [7.667362, 3.537606, 19.708286], [7.699522, 6.042152, 0.918799], [1.93167, 7.734789, 1.693151], [1.930435, 5.181144, 2.589378], [7.697307, 6.903479, 3.52306], [7.699414, 4.343469, 4.164369], [1.905449, 6.031345, 14.348886], [3.836259, 7.762743, 13.152445], [7.67966, 5.210263, 12.477445], [1.913866, 6.9163, 11.615895], [1.913481, 4.361823, 10.683274], [7.68149, 6.053182, 9.869707], [1.915122, 7.761808, 9.039065], [1.922761, 5.20415, 8.115015], [3.838976, 6.896216, 7.265576], [7.681804, 4.40269, 6.570451], [1.919263, 6.098262, 5.393396]]}, "relaxed_by_dft_angstrom": {"symbols": ["Ir", "Ir", "Ir", "Ir", "Ir", "Ir", "Ir", "Ir", "Ir", "Ir", "Ir", "Ir", "Ir", "Ir", "Ir", "Ir", "Ir", "Ir", "Al", "Ir", "Ir", "Ir", "Ir", "Ir", "Ir", "Ir", "Ir", "Ir", "Ir", "Ir", "Ir", "Ir", "Ir", "Ir", "Ir", "Ir", "Ir", "Ir", "Ir", "Ir", "Ir", "Ir", "Ir", "Ir", "Ir", "Ir", "Ir", "Ir", "Ir", "Ir", "Ir", "Ir", "Ir", "Ir", "Ir", "Ir", "Ir", "Ir", "Ir", "Ir", "Ir", "Ir", "Ir", "Ir", "Ir", "Ir", "Ir", "Ir", "Ir", "Ir", "Ir", "Ir", "Ir", "Ir", "Ir", "Ir", "Ir", "Ir", "Ir", "Ir", "Ir", "Ir", "Ir", "Ir", "Ir", "Ir", "Ir", "Ir"], "cell": [[7.6886, 0.0, 0.0], [0.0, 8.596116, 0.0], [1.890114, -0.787977, 19.69206]], "positions": [[5.7462, 3.507076, 15.557033], [5.744513, 0.956975, 16.215703], [3.82463, 2.679463, 17.137405], [3.823306, 0.122369, 18.032297], [5.744681, 1.816677, 18.812563], [9.588929, -0.763735, 19.7144], [1.929913, 1.736912, 0.920268], [3.853457, 3.43161, 1.690282], [3.852721, 0.885444, 2.606383], [1.919144, 2.595364, 3.505203], [1.948571, 0.045645, 4.179815], [3.83206, 1.73827, 14.319718], [5.764296, 3.447134, 13.145937], [1.910281, 0.913166, 12.470344], [3.836971, 2.613018, 11.601893], [3.83827, 0.060699, 10.651553], [1.916373, 1.766089, 9.870573], [3.839033, 3.440075, 9.021125], [3.839027, 0.947699, 8.061582], [5.773995, 2.61384, 7.264701], [1.931553, 0.103058, 6.592442], [3.847358, 1.83138, 5.318633], [7.667576, 7.80768, 15.561344], [7.669406, 5.257465, 16.21883], [5.746999, 6.976685, 17.138895], [5.74521, 4.421286, 18.036052], [7.66657, 6.116335, 18.814949], [3.822886, 3.53496, 19.709462], [3.853986, 6.036614, 0.918565], [5.777641, 7.729503, 1.695729], [5.776225, 5.175445, 2.591195], [3.851492, 6.896092, 3.511], [3.85394, 4.352832, 4.162225], [5.757909, 6.027192, 14.340036], [7.681574, 7.747797, 13.155974], [3.836489, 5.223132, 12.454345], [5.759279, 6.924382, 11.615425], [5.755007, 4.373011, 10.681965], [3.838552, 6.082482, 9.859526], [5.756842, 7.767947, 9.038577], [5.756916, 5.213677, 8.111904], [7.684161, 6.929283, 7.284919], [3.838339, 4.360222, 6.570922], [5.775058, 6.093994, 5.392952], [1.900349, 3.506826, 15.556655], [1.905057, 0.957548, 16.217371], [7.667367, 2.677804, 17.137908], [7.66717, 0.123463, 18.03921], [1.901091, 1.817832, 18.807453], [5.744466, -0.762812, 19.713017], [5.777833, 1.737543, 0.920434], [7.697913, 3.433209, 1.683522], [7.696938, 0.873235, 2.607494], [5.784168, 2.596097, 3.507583], [5.757263, 0.04645, 4.179957], [7.675146, 1.738814, 14.348811], [1.910876, 3.447344, 13.145936], [5.762975, 0.912956, 12.469453], [7.681376, 2.622, 11.603507], [7.68261, 0.053401, 10.691307], [5.760683, 1.766456, 9.870002], [7.683351, 3.474552, 9.03501], [7.684435, 0.919879, 8.111443], [1.90734, 2.614178, 7.266106], [5.747961, 0.102894, 6.593166], [7.689791, 1.82588, 5.391887], [3.82278, 7.791641, 15.55535], [3.824475, 5.252554, 16.218674], [1.900638, 6.977803, 17.139506], [1.901113, 4.421199, 18.034903], [3.823345, 6.11733, 18.812196], [7.666161, 3.534777, 19.709717], [7.69798, 6.038109, 0.919321], [1.929454, 7.730202, 1.695031], [1.929947, 5.174767, 2.589482], [7.696228, 6.89891, 3.523731], [7.698427, 4.33874, 4.161554], [1.904353, 6.025549, 14.341862], [3.838425, 7.774503, 13.156932], [7.680838, 5.213619, 12.484026], [1.914712, 6.924828, 11.616097], [1.921353, 4.373909, 10.681626], [7.682577, 6.050353, 9.872728], [1.92082, 7.767903, 9.038318], [1.92262, 5.21421, 8.111349], [3.841405, 6.89853, 7.255907], [7.683377, 4.411595, 6.570307], [1.916346, 6.09313, 5.395224]]}}, {"cell": "clean Σ9(221) tilt boundary", "k_mesh": [4, 4, 2], "energy_eV": -1147066.0286513057, "stress_GPa": [[1.8334, -0.0, -0.0], [-0.0, 0.2645, -0.0], [-0.0, -0.0, -0.5815]], "total_site_moment_bohr_magnetons": 0.0, "start_made_by": "relaxation in the learned potential PET-OMat", "start_angstrom": {"symbols": ["Ir", "Ir", "Ir", "Ir", "Ir", "Ir", "Ir", "Ir", "Ir", "Ir", "Ir", "Ir", "Ir", "Ir", "Ir", "Ir", "Ir", "Ir", "Ir", "Ir", "Ir", "Ir", "Ir", "Ir", "Ir", "Ir", "Ir", "Ir", "Ir", "Ir", "Ir", "Ir", "Ir", "Ir", "Ir", "Ir", "Ir", "Ir", "Ir", "Ir", "Ir", "Ir", "Ir", "Ir", "Ir", "Ir", "Ir", "Ir", "Ir", "Ir", "Ir", "Ir", "Ir", "Ir", "Ir", "Ir", "Ir", "Ir", "Ir", "Ir", "Ir", "Ir", "Ir", "Ir", "Ir", "Ir", "Ir", "Ir", "Ir", "Ir", "Ir", "Ir", "Ir", "Ir", "Ir", "Ir", "Ir", "Ir", "Ir", "Ir", "Ir", "Ir", "Ir", "Ir", "Ir", "Ir", "Ir", "Ir", "Ir", "Ir", "Ir", "Ir", "Ir", "Ir", "Ir", "Ir"], "cell": [[8.154992, 0.0, -0.0], [-0.0, 8.154992, -0.0], [0.0, 0.0, 21.099792]], "positions": [[0.678684, 7.547526, 16.382604], [2.037849, 1.568102, 17.001145], [0.678684, 3.905621, 17.550378], [2.037849, 6.122814, 18.220064], [0.678684, 0.233562, 18.90288], [2.037849, 2.520916, 19.515899], [0.678684, 4.768518, 20.141892], [2.037849, 7.015633, 20.797578], [0.678684, 1.164961, 0.329285], [2.037849, 3.412075, 0.98497], [0.678684, 5.659678, 1.610963], [2.037849, 7.947032, 2.223982], [0.678684, 2.05778, 2.906798], [2.037849, 4.274973, 3.576485], [0.678684, 6.612492, 4.125717], [2.037849, 0.633068, 4.744258], [2.037849, 3.47003, 15.294155], [0.678684, 5.645598, 14.675613], [2.037849, 7.983117, 14.126381], [0.678684, 2.045318, 13.456694], [2.037849, 4.311058, 12.773879], [0.678684, 6.598411, 12.160859], [2.037849, 0.691023, 11.534866], [0.678684, 2.938137, 10.879181], [2.037849, 5.242457, 10.247682], [0.678684, 7.489571, 9.591996], [2.037849, 1.582182, 8.966003], [0.678684, 3.869536, 8.352984], [2.037849, 6.135276, 7.670168], [0.678684, 0.197477, 7.000481], [2.037849, 2.534996, 6.451249], [0.678684, 4.710563, 5.832708], [3.397014, 7.547526, 16.382604], [4.75618, 1.568102, 17.001145], [3.397014, 3.905621, 17.550378], [4.75618, 6.122814, 18.220064], [3.397014, 0.233562, 18.90288], [4.75618, 2.520916, 19.515899], [3.397014, 4.768518, 20.141892], [4.75618, 7.015633, 20.797578], [3.397014, 1.164961, 0.329285], [4.75618, 3.412075, 0.98497], [3.397014, 5.659678, 1.610963], [4.75618, 7.947032, 2.223982], [3.397014, 2.05778, 2.906798], [4.75618, 4.274973, 3.576485], [3.397014, 6.612492, 4.125717], [4.75618, 0.633068, 4.744258], [4.75618, 3.47003, 15.294155], [3.397014, 5.645598, 14.675613], [4.75618, 7.983117, 14.126381], [3.397014, 2.045318, 13.456694], [4.75618, 4.311058, 12.773879], [3.397014, 6.598411, 12.160859], [4.75618, 0.691023, 11.534866], [3.397014, 2.938137, 10.879181], [4.75618, 5.242457, 10.247682], [3.397014, 7.489571, 9.591996], [4.75618, 1.582182, 8.966003], [3.397014, 3.869536, 8.352984], [4.75618, 6.135276, 7.670168], [3.397014, 0.197477, 7.000481], [4.75618, 2.534996, 6.451249], [3.397014, 4.710563, 5.832708], [6.115345, 7.547526, 16.382604], [7.47451, 1.568102, 17.001145], [6.115345, 3.905621, 17.550378], [7.47451, 6.122814, 18.220064], [6.115345, 0.233562, 18.90288], [7.47451, 2.520916, 19.515899], [6.115345, 4.768518, 20.141892], [7.47451, 7.015633, 20.797578], [6.115345, 1.164961, 0.329285], [7.47451, 3.412075, 0.98497], [6.115345, 5.659678, 1.610963], [7.47451, 7.947032, 2.223982], [6.115345, 2.05778, 2.906798], [7.47451, 4.274973, 3.576485], [6.115345, 6.612492, 4.125717], [7.47451, 0.633068, 4.744258], [7.47451, 3.47003, 15.294155], [6.115345, 5.645598, 14.675613], [7.47451, 7.983117, 14.126381], [6.115345, 2.045318, 13.456694], [7.47451, 4.311058, 12.773879], [6.115345, 6.598411, 12.160859], [7.47451, 0.691023, 11.534866], [6.115345, 2.938137, 10.879181], [7.47451, 5.242457, 10.247682], [6.115345, 7.489571, 9.591996], [7.47451, 1.582182, 8.966003], [6.115345, 3.869536, 8.352984], [7.47451, 6.135276, 7.670168], [6.115345, 0.197477, 7.000481], [7.47451, 2.534996, 6.451249], [6.115345, 4.710563, 5.832708]]}, "relaxed_by_dft_angstrom": {"symbols": ["Ir", "Ir", "Ir", "Ir", "Ir", "Ir", "Ir", "Ir", "Ir", "Ir", "Ir", "Ir", "Ir", "Ir", "Ir", "Ir", "Ir", "Ir", "Ir", "Ir", "Ir", "Ir", "Ir", "Ir", "Ir", "Ir", "Ir", "Ir", "Ir", "Ir", "Ir", "Ir", "Ir", "Ir", "Ir", "Ir", "Ir", "Ir", "Ir", "Ir", "Ir", "Ir", "Ir", "Ir", "Ir", "Ir", "Ir", "Ir", "Ir", "Ir", "Ir", "Ir", "Ir", "Ir", "Ir", "Ir", "Ir", "Ir", "Ir", "Ir", "Ir", "Ir", "Ir", "Ir", "Ir", "Ir", "Ir", "Ir", "Ir", "Ir", "Ir", "Ir", "Ir", "Ir", "Ir", "Ir", "Ir", "Ir", "Ir", "Ir", "Ir", "Ir", "Ir", "Ir", "Ir", "Ir", "Ir", "Ir", "Ir", "Ir", "Ir", "Ir", "Ir", "Ir", "Ir", "Ir"], "cell": [[8.154992, 0.0, 0.0], [0.0, 8.154992, 0.0], [0.0, 0.0, 21.099792]], "positions": [[0.678684, 7.545888, 16.38492], [2.037849, 1.570684, 17.001406], [0.678684, 3.912919, 17.555837], [2.037849, 6.133328, 18.237597], [0.678684, 0.245421, 18.905398], [2.037849, 2.519576, 19.513213], [0.678684, 4.77002, 20.144828], [2.037849, 7.016906, 20.796733], [0.678684, 1.163688, 0.330129], [2.037849, 3.410573, 0.982035], [0.678684, 5.661018, 1.613649], [2.037849, 7.935173, 2.221464], [0.678684, 2.047265, 2.889265], [2.037849, 4.267675, 3.571025], [0.678684, 6.609909, 4.125457], [2.037849, 0.634706, 4.741943], [2.037849, 3.468392, 15.291839], [0.678684, 5.64818, 14.675353], [2.037849, 7.990415, 14.120921], [0.678684, 2.055832, 13.439161], [2.037849, 4.322917, 12.77136], [0.678684, 6.597072, 12.163545], [2.037849, 0.692524, 11.531931], [0.678684, 2.93941, 10.880025], [2.037849, 5.241184, 10.246837], [0.678684, 7.488069, 9.594932], [2.037849, 1.583522, 8.963317], [0.678684, 3.857677, 8.355502], [2.037849, 6.124761, 7.687701], [0.678684, 0.190179, 7.005941], [2.037849, 2.532413, 6.45151], [0.678684, 4.712202, 5.835024], [3.397014, 7.545888, 16.38492], [4.75618, 1.570684, 17.001406], [3.397014, 3.912919, 17.555837], [4.75618, 6.133328, 18.237597], [3.397014, 0.245421, 18.905398], [4.75618, 2.519576, 19.513213], [3.397014, 4.77002, 20.144828], [4.75618, 7.016906, 20.796733], [3.397014, 1.163688, 0.330129], [4.75618, 3.410573, 0.982035], [3.397014, 5.661018, 1.613649], [4.75618, 7.935173, 2.221464], [3.397014, 2.047265, 2.889265], [4.75618, 4.267675, 3.571025], [3.397014, 6.609909, 4.125457], [4.75618, 0.634706, 4.741943], [4.75618, 3.468392, 15.291839], [3.397014, 5.64818, 14.675353], [4.75618, 7.990415, 14.120921], [3.397014, 2.055832, 13.439161], [4.75618, 4.322917, 12.77136], [3.397014, 6.597072, 12.163545], [4.75618, 0.692524, 11.531931], [3.397014, 2.93941, 10.880025], [4.75618, 5.241184, 10.246837], [3.397014, 7.488069, 9.594932], [4.75618, 1.583522, 8.963317], [3.397014, 3.857677, 8.355502], [4.75618, 6.124761, 7.687701], [3.397014, 0.190179, 7.005941], [4.75618, 2.532413, 6.45151], [3.397014, 4.712202, 5.835024], [6.115345, 7.545888, 16.38492], [7.47451, 1.570684, 17.001406], [6.115345, 3.912919, 17.555837], [7.47451, 6.133328, 18.237597], [6.115345, 0.245421, 18.905398], [7.47451, 2.519576, 19.513213], [6.115345, 4.77002, 20.144828], [7.47451, 7.016906, 20.796733], [6.115345, 1.163688, 0.330129], [7.47451, 3.410573, 0.982035], [6.115345, 5.661018, 1.613649], [7.47451, 7.935173, 2.221464], [6.115345, 2.047265, 2.889265], [7.47451, 4.267675, 3.571025], [6.115345, 6.609909, 4.125457], [7.47451, 0.634706, 4.741943], [7.47451, 3.468392, 15.291839], [6.115345, 5.64818, 14.675353], [7.47451, 7.990415, 14.120921], [6.115345, 2.055832, 13.439161], [7.47451, 4.322917, 12.77136], [6.115345, 6.597072, 12.163545], [7.47451, 0.692524, 11.531931], [6.115345, 2.93941, 10.880025], [7.47451, 5.241184, 10.246837], [6.115345, 7.488069, 9.594932], [7.47451, 1.583522, 8.963317], [6.115345, 3.857677, 8.355502], [7.47451, 6.124761, 7.687701], [6.115345, 0.190179, 7.005941], [7.47451, 2.532413, 6.45151], [6.115345, 4.712202, 5.835024]]}}, {"cell": "Σ9(221) tilt boundary with one Al", "site": "in place of one Ir, 0.1 Å from site 6, with like sites only 2.70 Å apart, 12 neighbours at 2.61–2.77 Å and the next at 3.76", "energy_from_the_grain_eV": -0.169, "k_mesh": [4, 4, 2], "energy_eV": -1135659.5546976025, "stress_GPa": [[2.0444, -0.0, -0.0], [-0.0, 0.4183, -0.216], [-0.0, -0.216, -0.3961]], "total_site_moment_bohr_magnetons": 0.0, "start_made_by": "relaxation in the learned potential PET-OMat", "start_angstrom": {"symbols": ["Ir", "Ir", "Ir", "Ir", "Ir", "Ir", "Ir", "Ir", "Ir", "Ir", "Al", "Ir", "Ir", "Ir", "Ir", "Ir", "Ir", "Ir", "Ir", "Ir", "Ir", "Ir", "Ir", "Ir", "Ir", "Ir", "Ir", "Ir", "Ir", "Ir", "Ir", "Ir", "Ir", "Ir", "Ir", "Ir", "Ir", "Ir", "Ir", "Ir", "Ir", "Ir", "Ir", "Ir", "Ir", "Ir", "Ir", "Ir", "Ir", "Ir", "Ir", "Ir", "Ir", "Ir", "Ir", "Ir", "Ir", "Ir", "Ir", "Ir", "Ir", "Ir", "Ir", "Ir", "Ir", "Ir", "Ir", "Ir", "Ir", "Ir", "Ir", "Ir", "Ir", "Ir", "Ir", "Ir", "Ir", "Ir", "Ir", "Ir", "Ir", "Ir", "Ir", "Ir", "Ir", "Ir", "Ir", "Ir", "Ir", "Ir", "Ir", "Ir", "Ir", "Ir", "Ir", "Ir"], "cell": [[8.154992, 0.0, 0.0], [0.0, 8.154992, 0.0], [0.0, 0.0, 21.099792]], "positions": [[0.679628, 7.550812, 16.389551], [2.037722, 1.574347, 17.002265], [0.679628, 3.925296, 17.56046], [2.038489, 6.137964, 18.239486], [0.679628, 0.249911, 18.91263], [2.037984, 2.517689, 19.520761], [0.679628, 4.772168, 20.150349], [2.033305, 7.012099, 20.798014], [0.679628, 1.159825, 0.337817], [2.032191, 3.410685, 0.986147], [0.679628, 5.65243, 1.680932], [2.043163, 7.937894, 2.218458], [0.679628, 2.050165, 2.889356], [2.034975, 4.253142, 3.582228], [0.679628, 6.605482, 4.111345], [2.035827, 0.636895, 4.742023], [2.037135, 3.474326, 15.298601], [0.679628, 5.654601, 14.679499], [2.038952, 7.996113, 14.124699], [0.679628, 2.062169, 13.442862], [2.039191, 4.329186, 12.776165], [0.679628, 6.603848, 12.167604], [2.038816, 0.700346, 11.536374], [0.679628, 2.948234, 10.883929], [2.038417, 5.248202, 10.249367], [0.679628, 7.496553, 9.599927], [2.039704, 1.593454, 8.968725], [0.679628, 3.866887, 8.353576], [2.036409, 6.135759, 7.691212], [0.679628, 0.20706, 7.018797], [2.04009, 2.539474, 6.453936], [0.679628, 4.715201, 5.82854], [3.400132, 7.551586, 16.384683], [4.757124, 1.575533, 17.030915], [3.396742, 3.916332, 17.564293], [4.757124, 6.136537, 18.247542], [3.400603, 0.248237, 18.901497], [4.757124, 2.532235, 19.526135], [3.39157, 4.776959, 20.16297], [4.757124, 7.028858, 20.815104], [3.401646, 1.151955, 0.331902], [4.757124, 3.418771, 0.990409], [3.367658, 5.65931, 1.619758], [4.757124, 7.923008, 2.228955], [3.402348, 2.05221, 2.893466], [4.757124, 4.246555, 3.579837], [3.38815, 6.605866, 4.117848], [4.757124, 0.625016, 4.747496], [4.757124, 3.470096, 15.300337], [3.398177, 5.653264, 14.679819], [4.757124, 7.992798, 14.119889], [3.398987, 2.061887, 13.445178], [4.757124, 4.329103, 12.776986], [3.397533, 6.603193, 12.166267], [4.757124, 0.698684, 11.533301], [3.398089, 2.946975, 10.885385], [4.757124, 5.248337, 10.250473], [3.398568, 7.496183, 9.597212], [4.757124, 1.593362, 8.965267], [3.397953, 3.864159, 8.359083], [4.757124, 6.133078, 7.689521], [3.396387, 0.201081, 7.010458], [4.757124, 2.541909, 6.447473], [3.399094, 4.727238, 5.842388], [6.114115, 7.551586, 16.384683], [7.476525, 1.574347, 17.002265], [6.117506, 3.916332, 17.564293], [7.475758, 6.137964, 18.239486], [6.113644, 0.248237, 18.901497], [7.476263, 2.517689, 19.520761], [6.122678, 4.776959, 20.16297], [7.480942, 7.012099, 20.798014], [6.112602, 1.151955, 0.331902], [7.482057, 3.410685, 0.986147], [6.14659, 5.65931, 1.619758], [7.471084, 7.937894, 2.218458], [6.1119, 2.05221, 2.893466], [7.479273, 4.253142, 3.582228], [6.126098, 6.605866, 4.117848], [7.47842, 0.636895, 4.742023], [7.477112, 3.474326, 15.298601], [6.11607, 5.653264, 14.679819], [7.475296, 7.996113, 14.124699], [6.11526, 2.061887, 13.445178], [7.475057, 4.329186, 12.776165], [6.116714, 6.603193, 12.166267], [7.475431, 0.700346, 11.536374], [6.116158, 2.946975, 10.885385], [7.475831, 5.248202, 10.249367], [6.115679, 7.496183, 9.597212], [7.474543, 1.593454, 8.968725], [6.116295, 3.864159, 8.359083], [7.477838, 6.135759, 7.691212], [6.117861, 0.201081, 7.010458], [7.474158, 2.539474, 6.453936], [6.115153, 4.727238, 5.842388]]}, "relaxed_by_dft_angstrom": {"symbols": ["Ir", "Ir", "Ir", "Ir", "Ir", "Ir", "Ir", "Ir", "Ir", "Ir", "Al", "Ir", "Ir", "Ir", "Ir", "Ir", "Ir", "Ir", "Ir", "Ir", "Ir", "Ir", "Ir", "Ir", "Ir", "Ir", "Ir", "Ir", "Ir", "Ir", "Ir", "Ir", "Ir", "Ir", "Ir", "Ir", "Ir", "Ir", "Ir", "Ir", "Ir", "Ir", "Ir", "Ir", "Ir", "Ir", "Ir", "Ir", "Ir", "Ir", "Ir", "Ir", "Ir", "Ir", "Ir", "Ir", "Ir", "Ir", "Ir", "Ir", "Ir", "Ir", "Ir", "Ir", "Ir", "Ir", "Ir", "Ir", "Ir", "Ir", "Ir", "Ir", "Ir", "Ir", "Ir", "Ir", "Ir", "Ir", "Ir", "Ir", "Ir", "Ir", "Ir", "Ir", "Ir", "Ir", "Ir", "Ir", "Ir", "Ir", "Ir", "Ir", "Ir", "Ir", "Ir", "Ir"], "cell": [[8.154992, 0.0, 0.0], [0.0, 8.154992, 0.0], [0.0, 0.0, 21.099792]], "positions": [[0.679628, 7.543978, 16.393767], [2.038872, 1.569929, 16.996693], [0.679628, 3.921695, 17.55902], [2.037038, 6.133424, 18.236245], [0.679628, 0.250563, 18.910869], [2.037534, 2.51269, 19.520679], [0.679628, 4.768321, 20.158212], [2.026147, 7.00873, 20.798967], [0.679628, 1.155887, 0.338937], [2.032158, 3.403719, 0.98644], [0.679628, 5.631044, 1.688941], [2.039654, 7.935248, 2.218913], [0.679628, 2.049939, 2.89117], [2.032753, 4.250522, 3.588585], [0.679628, 6.599645, 4.111982], [2.036857, 0.631401, 4.744539], [2.039111, 3.478393, 15.298513], [0.679628, 5.657254, 14.675076], [2.038195, 8.000961, 14.12828], [0.679628, 2.066353, 13.447136], [2.038584, 4.332092, 12.773882], [0.679628, 6.607816, 12.166381], [2.038221, 0.704312, 11.537595], [0.679628, 2.951336, 10.882873], [2.039332, 5.253181, 10.248799], [0.679628, 7.503015, 9.599717], [2.039186, 1.597805, 8.969466], [0.679628, 3.870091, 8.354799], [2.036363, 6.14268, 7.68943], [0.679628, 0.211406, 7.01344], [2.0382, 2.545531, 6.44812], [0.679628, 4.723271, 5.837284], [3.401013, 7.543895, 16.386656], [4.757124, 1.573122, 17.029892], [3.39551, 3.910346, 17.566365], [4.757124, 6.128944, 18.248325], [3.402205, 0.244956, 18.899729], [4.757124, 2.530322, 19.524908], [3.392659, 4.773005, 20.168057], [4.757124, 7.022624, 20.812937], [3.40466, 1.142684, 0.33251], [4.757124, 3.417514, 0.993968], [3.357627, 5.654338, 1.6203], [4.757124, 7.917642, 2.22466], [3.403172, 2.049264, 2.890844], [4.757124, 4.241372, 3.588492], [3.387933, 6.602853, 4.108985], [4.757124, 0.62258, 4.746427], [4.757124, 3.472265, 15.298982], [3.398403, 5.656139, 14.676919], [4.757124, 7.999646, 14.122573], [3.399236, 2.065202, 13.44583], [4.757124, 4.330828, 12.776531], [3.397487, 6.608009, 12.166214], [4.757124, 0.702306, 11.534132], [3.398554, 2.950208, 10.883099], [4.757124, 5.252716, 10.250635], [3.39889, 7.501678, 9.598387], [4.757124, 1.599095, 8.962976], [3.39774, 3.870853, 8.356043], [4.757124, 6.142978, 7.689531], [3.397591, 0.205691, 7.011495], [4.757124, 2.546261, 6.440616], [3.401129, 4.735613, 5.844901], [6.113234, 7.543895, 16.386656], [7.475375, 1.569929, 16.996693], [6.118737, 3.910346, 17.566365], [7.47721, 6.133424, 18.236245], [6.112042, 0.244956, 18.899729], [7.476713, 2.51269, 19.520679], [6.121588, 4.773005, 20.168057], [7.4881, 7.00873, 20.798967], [6.109588, 1.142684, 0.33251], [7.48209, 3.403719, 0.98644], [6.156621, 5.654338, 1.6203], [7.474594, 7.935248, 2.218913], [6.111076, 2.049264, 2.890844], [7.481495, 4.250522, 3.588585], [6.126315, 6.602853, 4.108985], [7.477391, 0.631401, 4.744539], [7.475137, 3.478393, 15.298513], [6.115844, 5.656139, 14.676919], [7.476053, 8.000961, 14.12828], [6.115012, 2.065202, 13.44583], [7.475663, 4.332092, 12.773882], [6.11676, 6.608009, 12.166214], [7.476027, 0.704312, 11.537595], [6.115694, 2.950208, 10.883099], [7.474916, 5.253181, 10.248799], [6.115357, 7.501678, 9.598387], [7.475062, 1.597805, 8.969466], [6.116508, 3.870853, 8.356043], [7.477885, 6.14268, 7.68943], [6.116656, 0.205691, 7.011495], [7.476047, 2.545531, 6.44812], [6.113118, 4.735613, 5.844901]]}}, {"cell": "Σ9(221) tilt boundary with one Al", "site": "in place of one Ir, 0.1 Å from site 2, with like sites only 2.72 Å apart, 10 neighbours at 2.53–2.81 Å and the next at 3.31", "energy_from_the_grain_eV": -0.046, "k_mesh": [4, 4, 2], "energy_eV": -1135659.4318613624, "stress_GPa": [[1.9305, -0.0, -0.0], [-0.0, 0.3584, 0.1096], [-0.0, 0.1096, -0.4088]], "total_site_moment_bohr_magnetons": 0.0, "start_made_by": "relaxation in the learned potential PET-OMat", "start_angstrom": {"symbols": ["Ir", "Ir", "Ir", "Ir", "Ir", "Ir", "Ir", "Ir", "Ir", "Ir", "Ir", "Ir", "Ir", "Ir", "Ir", "Ir", "Ir", "Ir", "Ir", "Ir", "Ir", "Ir", "Ir", "Ir", "Ir", "Ir", "Ir", "Ir", "Ir", "Ir", "Ir", "Ir", "Ir", "Ir", "Ir", "Ir", "Ir", "Ir", "Ir", "Ir", "Ir", "Ir", "Ir", "Ir", "Ir", "Ir", "Ir", "Ir", "Ir", "Ir", "Ir", "Ir", "Ir", "Ir", "Ir", "Ir", "Ir", "Ir", "Ir", "Ir", "Ir", "Ir", "Ir", "Ir", "Ir", "Ir", "Ir", "Ir", "Ir", "Ir", "Ir", "Ir", "Ir", "Ir", "Ir", "Ir", "Ir", "Ir", "Ir", "Ir", "Ir", "Al", "Ir", "Ir", "Ir", "Ir", "Ir", "Ir", "Ir", "Ir", "Ir", "Ir", "Ir", "Ir", "Ir", "Ir"], "cell": [[8.154992, 0.0, 0.0], [0.0, 8.154992, 0.0], [0.0, 0.0, 21.099792]], "positions": [[0.672032, 7.549108, 16.38905], [2.038793, 1.565975, 17.000578], [0.673722, 3.907979, 17.548618], [2.038793, 6.128268, 18.238983], [0.681154, 0.242631, 18.910277], [2.038793, 2.517713, 19.513974], [0.678518, 4.769287, 20.144639], [2.038793, 7.013991, 20.799377], [0.680525, 1.162351, 0.335744], [2.038793, 3.410757, 0.983562], [0.679336, 5.660013, 1.616145], [2.038793, 7.934791, 2.224856], [0.680338, 2.048874, 2.893716], [2.038793, 4.267897, 3.574737], [0.67939, 6.61161, 4.126582], [2.038793, 0.636011, 4.747845], [2.038793, 3.473208, 15.291397], [0.682478, 5.652583, 14.667912], [2.038793, 7.992408, 14.133811], [0.678953, 2.070283, 13.439534], [2.038793, 4.305688, 12.781234], [0.675201, 6.602486, 12.179028], [2.038793, 0.69475, 11.539839], [0.679905, 2.945613, 10.875691], [2.038793, 5.249195, 10.2568], [0.678731, 7.496277, 9.601288], [2.038793, 1.602632, 8.98473], [0.678455, 3.869093, 8.357207], [2.038793, 6.133666, 7.694267], [0.682976, 0.199233, 7.013969], [2.038793, 2.536365, 6.459541], [0.681011, 4.718147, 5.838683], [3.405555, 7.549108, 16.38905], [4.75518, 1.578997, 17.023209], [3.403864, 3.907979, 17.548618], [4.760128, 6.130164, 18.229723], [3.396433, 0.242631, 18.910277], [4.75522, 2.517707, 19.523025], [3.399069, 4.769287, 20.144639], [4.758164, 7.015106, 20.796299], [3.397062, 1.162351, 0.335744], [4.75677, 3.411001, 0.986892], [3.39825, 5.660013, 1.616145], [4.757229, 7.935114, 2.224305], [3.397248, 2.048874, 2.893716], [4.757144, 4.265866, 3.578904], [3.398197, 6.61161, 4.126582], [4.758376, 0.635078, 4.748795], [4.779986, 3.480604, 15.29271], [3.395108, 5.652583, 14.667912], [4.745094, 7.999258, 14.130521], [3.398633, 2.070283, 13.439534], [4.765212, 4.33954, 12.770464], [3.402386, 6.602486, 12.179028], [4.760647, 0.697579, 11.5416], [3.397681, 2.945613, 10.875691], [4.761359, 5.256604, 10.254883], [3.398855, 7.496277, 9.601288], [4.757218, 1.594512, 8.964997], [3.399131, 3.869093, 8.357207], [4.75513, 6.130935, 7.690792], [3.39461, 0.199233, 7.013969], [4.757519, 2.540805, 6.452368], [3.396575, 4.718147, 5.838683], [6.116289, 7.559661, 16.36456], [7.477399, 1.578997, 17.023209], [6.116289, 3.903263, 17.56747], [7.47245, 6.130164, 18.229723], [6.116289, 0.246246, 18.906093], [7.477359, 2.517707, 19.523025], [6.116289, 4.769456, 20.14797], [7.474414, 7.015106, 20.796299], [6.116289, 1.162156, 0.332996], [7.475809, 3.411001, 0.986892], [6.116289, 5.660504, 1.617219], [7.475349, 7.935114, 2.224305], [6.116289, 2.047096, 2.892259], [7.475434, 4.265866, 3.578904], [6.116289, 6.610662, 4.126576], [7.474203, 0.635078, 4.748795], [7.452592, 3.480604, 15.29271], [6.116289, 5.638725, 14.73693], [7.487485, 7.999258, 14.130521], [6.116289, 2.076532, 13.444988], [7.467366, 4.33954, 12.770464], [6.116289, 6.598715, 12.197355], [7.471931, 0.697579, 11.5416], [6.116289, 2.946141, 10.892163], [7.471219, 5.256604, 10.254883], [6.116289, 7.505211, 9.582522], [7.47536, 1.594512, 8.964997], [6.116289, 3.86693, 8.364102], [7.477448, 6.130935, 7.690792], [6.116289, 0.199749, 7.023491], [7.475059, 2.540805, 6.452368], [6.116289, 4.719299, 5.840766]]}, "relaxed_by_dft_angstrom": {"symbols": ["Ir", "Ir", "Ir", "Ir", "Ir", "Ir", "Ir", "Ir", "Ir", "Ir", "Ir", "Ir", "Ir", "Ir", "Ir", "Ir", "Ir", "Ir", "Ir", "Ir", "Ir", "Ir", "Ir", "Ir", "Ir", "Ir", "Ir", "Ir", "Ir", "Ir", "Ir", "Ir", "Ir", "Ir", "Ir", "Ir", "Ir", "Ir", "Ir", "Ir", "Ir", "Ir", "Ir", "Ir", "Ir", "Ir", "Ir", "Ir", "Ir", "Ir", "Ir", "Ir", "Ir", "Ir", "Ir", "Ir", "Ir", "Ir", "Ir", "Ir", "Ir", "Ir", "Ir", "Ir", "Ir", "Ir", "Ir", "Ir", "Ir", "Ir", "Ir", "Ir", "Ir", "Ir", "Ir", "Ir", "Ir", "Ir", "Ir", "Ir", "Ir", "Al", "Ir", "Ir", "Ir", "Ir", "Ir", "Ir", "Ir", "Ir", "Ir", "Ir", "Ir", "Ir", "Ir", "Ir"], "cell": [[8.154992, 0.0, 0.0], [0.0, 8.154992, 0.0], [0.0, 0.0, 21.099792]], "positions": [[0.676054, 7.548919, 16.394475], [2.038793, 1.566254, 16.995489], [0.677778, 3.910221, 17.552995], [2.038793, 6.126751, 18.237938], [0.681868, 0.243141, 18.915242], [2.038793, 2.520416, 19.510003], [0.67953, 4.771364, 20.147772], [2.038793, 7.014234, 20.798567], [0.681142, 1.16517, 0.334227], [2.038793, 3.410314, 0.984158], [0.680203, 5.661046, 1.617777], [2.038793, 7.937047, 2.224406], [0.679505, 2.051095, 2.895473], [2.038793, 4.271156, 3.574073], [0.67958, 6.612947, 4.126658], [2.038793, 0.637066, 4.74594], [2.038793, 3.475432, 15.290911], [0.692304, 5.657926, 14.663281], [2.038793, 7.992311, 14.138958], [0.677622, 2.066437, 13.436303], [2.038793, 4.30075, 12.778582], [0.674586, 6.600302, 12.173018], [2.038793, 0.690463, 11.542977], [0.682548, 2.94362, 10.876417], [2.038793, 5.247196, 10.254558], [0.677217, 7.494642, 9.601504], [2.038793, 1.59733, 8.981762], [0.678954, 3.870585, 8.357826], [2.038793, 6.134831, 7.694264], [0.685546, 0.200027, 7.01001], [2.038793, 2.537591, 6.458699], [0.680065, 4.719052, 5.837684], [3.401532, 7.548919, 16.394475], [4.752107, 1.579263, 17.014749], [3.399809, 3.910221, 17.552995], [4.761971, 6.130388, 18.229283], [3.395718, 0.243141, 18.915242], [4.755664, 2.520881, 19.521612], [3.398056, 4.771364, 20.147772], [4.760441, 7.018023, 20.797401], [3.396444, 1.16517, 0.334227], [4.75756, 3.412605, 0.986492], [3.397383, 5.661046, 1.617777], [4.757194, 7.938539, 2.225633], [3.398081, 2.051095, 2.895473], [4.758531, 4.269668, 3.57532], [3.398006, 6.612947, 4.126658], [4.757109, 0.636146, 4.750651], [4.775974, 3.475929, 15.292943], [3.385282, 5.657926, 14.663281], [4.747414, 7.994209, 14.138921], [3.399964, 2.066437, 13.436303], [4.767359, 4.336434, 12.77182], [3.403001, 6.600302, 12.173018], [4.759569, 0.698705, 11.540552], [3.395038, 2.94362, 10.876417], [4.765181, 5.254285, 10.256226], [3.400369, 7.494642, 9.601504], [4.758033, 1.592989, 8.964473], [3.398632, 3.870585, 8.357826], [4.754409, 6.13347, 7.68511], [3.39204, 0.200027, 7.01001], [4.758704, 2.54182, 6.457442], [3.397521, 4.719052, 5.837684], [6.116289, 7.548374, 16.367221], [7.480472, 1.579263, 17.014749], [6.116289, 3.901473, 17.568745], [7.470608, 6.130388, 18.229283], [6.116289, 0.246787, 18.897603], [7.476914, 2.520881, 19.521612], [6.116289, 4.769959, 20.146424], [7.472138, 7.018023, 20.797401], [6.116289, 1.162989, 0.330906], [7.475018, 3.412605, 0.986492], [6.116289, 5.661027, 1.616146], [7.475385, 7.938539, 2.225633], [6.116289, 2.047272, 2.894459], [7.474047, 4.269668, 3.57532], [6.116289, 6.610944, 4.125719], [7.475469, 0.636146, 4.750651], [7.456604, 3.475929, 15.292943], [6.116289, 5.61532, 14.737579], [7.485164, 7.994209, 14.138921], [6.116289, 2.069036, 13.455745], [7.465219, 4.336434, 12.77182], [6.116289, 6.608926, 12.198953], [7.473009, 0.698705, 11.540552], [6.116289, 2.943958, 10.893373], [7.467397, 5.254285, 10.256226], [6.116289, 7.509833, 9.581751], [7.474546, 1.592989, 8.964473], [6.116289, 3.870278, 8.368007], [7.478169, 6.13347, 7.68511], [6.116289, 0.199117, 7.024045], [7.473874, 2.54182, 6.457442], [6.116289, 4.71841, 5.841594]]}}, {"cell": "Σ9(221) tilt boundary with one Al", "site": "in place of one Ir, 0.1 Å from site 4, with like sites only 2.72 Å apart, 11 neighbours at 2.65–2.79 Å and the next at 3.75", "energy_from_the_grain_eV": 0.057, "k_mesh": [4, 4, 2], "energy_eV": -1135659.3285620944, "stress_GPa": [[1.7938, -0.0, -0.0], [-0.0, 0.2137, 0.1345], [-0.0, 0.1345, -0.3746]], "total_site_moment_bohr_magnetons": 0.0, "start_made_by": "relaxation in the learned potential PET-OMat", "start_angstrom": {"symbols": ["Ir", "Ir", "Ir", "Ir", "Ir", "Ir", "Ir", "Ir", "Ir", "Ir", "Ir", "Ir", "Ir", "Ir", "Ir", "Ir", "Ir", "Ir", "Ir", "Ir", "Ir", "Ir", "Ir", "Ir", "Ir", "Ir", "Ir", "Ir", "Al", "Ir", "Ir", "Ir", "Ir", "Ir", "Ir", "Ir", "Ir", "Ir", "Ir", "Ir", "Ir", "Ir", "Ir", "Ir", "Ir", "Ir", "Ir", "Ir", "Ir", "Ir", "Ir", "Ir", "Ir", "Ir", "Ir", "Ir", "Ir", "Ir", "Ir", "Ir", "Ir", "Ir", "Ir", "Ir", "Ir", "Ir", "Ir", "Ir", "Ir", "Ir", "Ir", "Ir", "Ir", "Ir", "Ir", "Ir", "Ir", "Ir", "Ir", "Ir", "Ir", "Ir", "Ir", "Ir", "Ir", "Ir", "Ir", "Ir", "Ir", "Ir", "Ir", "Ir", "Ir", "Ir", "Ir", "Ir"], "cell": [[8.154992, 0.0, 0.0], [0.0, 8.154992, 0.0], [0.0, 0.0, 21.099792]], "positions": [[0.680462, 7.556619, 16.389329], [2.038793, 1.581306, 17.010383], [0.679796, 3.925055, 17.557256], [2.038793, 6.146703, 18.244139], [0.679542, 0.258619, 18.911202], [2.038793, 2.5337, 19.519839], [0.679959, 4.784358, 20.150178], [2.038793, 7.033352, 20.80229], [0.679791, 1.178051, 0.338304], [2.038793, 3.42746, 0.988157], [0.680801, 5.682576, 1.618251], [2.038793, 7.949723, 2.232913], [0.679758, 2.065192, 2.896707], [2.038793, 4.289008, 3.570504], [0.681763, 6.625893, 4.14618], [2.038793, 0.654539, 4.750095], [2.038793, 3.466904, 15.291384], [0.677745, 5.647323, 14.687507], [2.038793, 7.980194, 14.119244], [0.680469, 2.04724, 13.449099], [2.038793, 4.314587, 12.788756], [0.681801, 6.589317, 12.164513], [2.038793, 0.685167, 11.531333], [0.682333, 2.932992, 10.885558], [2.038793, 5.234103, 10.245394], [0.686866, 7.466363, 9.591641], [2.038793, 1.565876, 8.967278], [0.686456, 3.857844, 8.366393], [2.038793, 6.142011, 7.593768], [0.683515, 0.199385, 7.022524], [2.038793, 2.529749, 6.476968], [0.686917, 4.681707, 5.832945], [3.397124, 7.556619, 16.389329], [4.757618, 1.579434, 17.009546], [3.39779, 3.925055, 17.557256], [4.757084, 6.146206, 18.244137], [3.398044, 0.258619, 18.911202], [4.75701, 2.533542, 19.519902], [3.397627, 4.784358, 20.150178], [4.75781, 7.032044, 20.803482], [3.397795, 1.178051, 0.338304], [4.75765, 3.426693, 0.988656], [3.396785, 5.682576, 1.618251], [4.756943, 7.948932, 2.230751], [3.397828, 2.065192, 2.896707], [4.756055, 4.297425, 3.561192], [3.395823, 6.625893, 4.14618], [4.758753, 0.652953, 4.745873], [4.760686, 3.463902, 15.292794], [3.399841, 5.647323, 14.687507], [4.756387, 7.982699, 14.126487], [3.397118, 2.04724, 13.449099], [4.756129, 4.320148, 12.776179], [3.395785, 6.589317, 12.164513], [4.755659, 0.684938, 11.540102], [3.395253, 2.932992, 10.885558], [4.751608, 5.239038, 10.244002], [3.39072, 7.466363, 9.591641], [4.759815, 1.569802, 8.971503], [3.39113, 3.857844, 8.366393], [4.765144, 6.108661, 7.699884], [3.394071, 0.199385, 7.022524], [4.764611, 2.529163, 6.468769], [3.39067, 4.681707, 5.832945], [6.116289, 7.555356, 16.388827], [7.47496, 1.579434, 17.009546], [6.116289, 3.925802, 17.557351], [7.475494, 6.146206, 18.244137], [6.116289, 0.257664, 18.911897], [7.475568, 2.533542, 19.519902], [6.116289, 4.784352, 20.150265], [7.474768, 7.032044, 20.803482], [6.116289, 1.177736, 0.337707], [7.474928, 3.426693, 0.988656], [6.116289, 5.678752, 1.623388], [7.475635, 7.948932, 2.230751], [6.116289, 2.065673, 2.894826], [7.476523, 4.297425, 3.561192], [6.116289, 6.621627, 4.150365], [7.473825, 0.652953, 4.745873], [7.471892, 3.463902, 15.292794], [6.116289, 5.646235, 14.682586], [7.476191, 7.982699, 14.126487], [6.116289, 2.042907, 13.424194], [7.476449, 4.320148, 12.776179], [6.116289, 6.591012, 12.166381], [7.476919, 0.684938, 11.540102], [6.116289, 2.937019, 10.884561], [7.48097, 5.239038, 10.244002], [6.116289, 7.497102, 9.589978], [7.472763, 1.569802, 8.971503], [6.116289, 3.851455, 8.365868], [7.467434, 6.108661, 7.699884], [6.116289, 0.162534, 6.997678], [7.467967, 2.529163, 6.468769], [6.116289, 4.684697, 5.838145]]}, "relaxed_by_dft_angstrom": {"symbols": ["Ir", "Ir", "Ir", "Ir", "Ir", "Ir", "Ir", "Ir", "Ir", "Ir", "Ir", "Ir", "Ir", "Ir", "Ir", "Ir", "Ir", "Ir", "Ir", "Ir", "Ir", "Ir", "Ir", "Ir", "Ir", "Ir", "Ir", "Ir", "Al", "Ir", "Ir", "Ir", "Ir", "Ir", "Ir", "Ir", "Ir", "Ir", "Ir", "Ir", "Ir", "Ir", "Ir", "Ir", "Ir", "Ir", "Ir", "Ir", "Ir", "Ir", "Ir", "Ir", "Ir", "Ir", "Ir", "Ir", "Ir", "Ir", "Ir", "Ir", "Ir", "Ir", "Ir", "Ir", "Ir", "Ir", "Ir", "Ir", "Ir", "Ir", "Ir", "Ir", "Ir", "Ir", "Ir", "Ir", "Ir", "Ir", "Ir", "Ir", "Ir", "Ir", "Ir", "Ir", "Ir", "Ir", "Ir", "Ir", "Ir", "Ir", "Ir", "Ir", "Ir", "Ir", "Ir", "Ir"], "cell": [[8.154992, 0.0, 0.0], [0.0, 8.154992, 0.0], [0.0, 0.0, 21.099792]], "positions": [[0.680575, 7.559675, 16.389463], [2.038793, 1.583624, 17.015573], [0.678002, 3.928765, 17.55383], [2.038793, 6.144776, 18.243168], [0.680473, 0.257662, 18.912377], [2.038793, 2.53497, 19.521804], [0.679611, 4.783502, 20.151781], [2.038793, 7.031651, 20.803219], [0.680634, 1.176607, 0.337287], [2.038793, 3.4252, 0.988639], [0.681516, 5.679715, 1.618525], [2.038793, 7.952459, 2.234427], [0.678564, 2.062152, 2.900305], [2.038793, 4.280022, 3.574515], [0.68036, 6.624628, 4.14164], [2.038793, 0.648589, 4.748406], [2.038793, 3.461485, 15.291862], [0.677115, 5.643982, 14.68935], [2.038793, 7.970387, 14.114994], [0.680833, 2.045812, 13.451906], [2.038793, 4.310258, 12.799586], [0.685015, 6.590251, 12.161876], [2.038793, 0.686792, 11.533692], [0.684269, 2.93461, 10.881976], [2.038793, 5.234675, 10.243], [0.689345, 7.464911, 9.583116], [2.038793, 1.562273, 8.965204], [0.686705, 3.858916, 8.361152], [2.038793, 6.138169, 7.599018], [0.688497, 0.20673, 7.019887], [2.038793, 2.533869, 6.468967], [0.692686, 4.68561, 5.830713], [3.397011, 7.559675, 16.389463], [4.757168, 1.579498, 17.011875], [3.399584, 3.928765, 17.55383], [4.755057, 6.144748, 18.24317], [3.397113, 0.257662, 18.912377], [4.757298, 2.534231, 19.521078], [3.397975, 4.783502, 20.151781], [4.758321, 7.030186, 20.804221], [3.396952, 1.176607, 0.337287], [4.756536, 3.424329, 0.991219], [3.39607, 5.679715, 1.618525], [4.759422, 7.951613, 2.230264], [3.399022, 2.062152, 2.900305], [4.753856, 4.295082, 3.563546], [3.397226, 6.624628, 4.14164], [4.758707, 0.645337, 4.751034], [4.764116, 3.460274, 15.292059], [3.400471, 5.643982, 14.68935], [4.754643, 7.980389, 14.127074], [3.396753, 2.045812, 13.451906], [4.754496, 4.320744, 12.7746], [3.392571, 6.590251, 12.161876], [4.757923, 0.687279, 11.543675], [3.393317, 2.93461, 10.881976], [4.752072, 5.24158, 10.239873], [3.388241, 7.464911, 9.583116], [4.76032, 1.572589, 8.977197], [3.390881, 3.858916, 8.361152], [4.767984, 6.113637, 7.697601], [3.389089, 0.20673, 7.019887], [4.7672, 2.531594, 6.472312], [3.3849, 4.68561, 5.830713], [6.116289, 7.553749, 16.391379], [7.47541, 1.579498, 17.011875], [6.116289, 3.926789, 17.557494], [7.477521, 6.144748, 18.24317], [6.116289, 0.255705, 18.914086], [7.475281, 2.534231, 19.521078], [6.116289, 4.784294, 20.151345], [7.474257, 7.030186, 20.804221], [6.116289, 1.180446, 0.335774], [7.476042, 3.424329, 0.991219], [6.116289, 5.673927, 1.623343], [7.473156, 7.951613, 2.230264], [6.116289, 2.066082, 2.901627], [7.478722, 4.295082, 3.563546], [6.116289, 6.620299, 4.143257], [7.473871, 0.645337, 4.751034], [7.468462, 3.460274, 15.292059], [6.116289, 5.645527, 14.679331], [7.477935, 7.980389, 14.127074], [6.116289, 2.041117, 13.427045], [7.478082, 4.320744, 12.7746], [6.116289, 6.591908, 12.165207], [7.474655, 0.687279, 11.543675], [6.116289, 2.944553, 10.884652], [7.480506, 5.24158, 10.239873], [6.116289, 7.504266, 9.585106], [7.472258, 1.572589, 8.977197], [6.116289, 3.859194, 8.359692], [7.464594, 6.113637, 7.697601], [6.116289, 0.168269, 7.001854], [7.465378, 2.531594, 6.472312], [6.116289, 4.693935, 5.838922]]}}, {"cell": "clean Σ5(100) twist boundary", "k_mesh": [4, 4, 2], "energy_eV": -1194859.4701847893, "stress_GPa": [[1.1588, 0.0, -0.0], [0.0, 1.1588, -0.0], [-0.0, -0.0, -0.0754]], "total_site_moment_bohr_magnetons": 0.0, "start_made_by": "relaxation in the learned potential PET-OMat", "start_angstrom": {"symbols": ["Ir", "Ir", "Ir", "Ir", "Ir", "Ir", "Ir", "Ir", "Ir", "Ir", "Ir", "Ir", "Ir", "Ir", "Ir", "Ir", "Ir", "Ir", "Ir", "Ir", "Ir", "Ir", "Ir", "Ir", "Ir", "Ir", "Ir", "Ir", "Ir", "Ir", "Ir", "Ir", "Ir", "Ir", "Ir", "Ir", "Ir", "Ir", "Ir", "Ir", "Ir", "Ir", "Ir", "Ir", "Ir", "Ir", "Ir", "Ir", "Ir", "Ir", "Ir", "Ir", "Ir", "Ir", "Ir", "Ir", "Ir", "Ir", "Ir", "Ir", "Ir", "Ir", "Ir", "Ir", "Ir", "Ir", "Ir", "Ir", "Ir", "Ir", "Ir", "Ir", "Ir", "Ir", "Ir", "Ir", "Ir", "Ir", "Ir", "Ir", "Ir", "Ir", "Ir", "Ir", "Ir", "Ir", "Ir", "Ir", "Ir", "Ir", "Ir", "Ir", "Ir", "Ir", "Ir", "Ir", "Ir", "Ir", "Ir", "Ir"], "cell": [[8.154992, -2.718331, 0.0], [2.718331, 8.154992, 0.0], [0.0, 0.0, 19.742347]], "positions": [[7.869283, 2.595822, 15.988412], [2.447901, 2.577723, 15.988412], [2.449311, 5.312743, 15.67118], [10.605713, 5.329432, 15.988412], [7.902661, -0.125328, 15.988412], [9.24627, 3.935602, 17.812352], [3.807344, 3.971553, 17.812352], [6.508831, 1.234114, 17.812352], [1.090146, 1.235247, 17.849702], [9.263113, 1.236379, 17.812352], [10.581943, 5.308382, 0.010557], [7.881611, -0.101558, 0.010557], [7.890333, 2.572052, 0.010557], [2.471671, 2.598773, 0.010557], [2.449311, 5.312743, 0.010557], [1.090146, 1.235247, 1.913758], [9.263113, 1.236379, 1.951109], [9.24627, 3.935602, 1.951109], [3.807344, 3.971553, 1.951109], [6.508831, 1.234114, 1.951109], [2.447901, 2.577723, 3.775049], [2.449311, 5.312743, 4.09228], [5.169051, 2.611102, 3.775049], [7.902661, -0.125328, 3.775049], [7.869283, 2.595822, 3.775049], [8.715669, 2.313693, 13.646222], [2.73003, 3.424109, 13.646222], [10.323584, 4.483046, 13.646222], [7.056275, 0.1568, 13.646222], [1.090146, 1.235247, 13.963454], [2.449311, 5.312743, 11.784931], [4.635667, 3.695446, 11.822282], [6.784939, 2.062438, 11.822282], [8.987006, 0.408056, 11.822282], [8.417947, 4.211709, 11.822282], [7.087378, 0.163186, 9.88173], [1.090146, 1.235247, 9.88173], [8.684567, 2.307308, 9.88173], [2.736415, 3.393007, 9.88173], [10.317198, 4.514148, 9.88173], [8.987006, 0.408056, 7.941179], [2.981285, 1.493379, 7.941179], [2.449311, 5.312743, 7.978529], [4.635667, 3.695446, 7.941179], [6.784939, 2.062438, 7.941179], [2.73003, 3.424109, 6.117239], [10.323584, 4.483046, 6.117239], [7.056275, 0.1568, 6.117239], [1.090146, 1.235247, 5.800007], [8.715669, 2.313693, 6.117239], [2.432621, -0.122508, 15.988412], [7.884562, 5.296053, 15.988412], [5.167641, -0.123918, 15.67118], [5.169051, 2.611102, 15.988412], [5.184331, 5.311333, 15.988412], [3.809609, 1.217271, 17.812352], [6.525674, -1.465108, 17.812352], [3.7905, 6.670776, 17.812352], [6.526807, 3.953578, 17.849702], [6.544783, 6.673041, 17.812352], [5.145281, 2.590051, 0.010557], [5.163281, 5.335103, 0.010557], [2.453672, -0.146278, 0.010557], [7.908332, 5.317104, 0.010557], [5.167641, -0.123918, 0.010557], [6.526807, 3.953578, 1.913758], [6.544783, 6.673041, 1.951109], [3.809609, 1.217271, 1.951109], [6.525674, -1.465108, 1.951109], [3.7905, 6.670776, 1.951109], [7.884562, 5.296053, 3.775049], [5.167641, -0.123918, 4.09228], [10.605713, 5.329432, 3.775049], [5.184331, 5.311333, 3.775049], [2.432621, -0.122508, 3.775049], [3.279008, -0.404637, 13.646222], [8.166691, 6.14244, 13.646222], [4.886923, 1.764716, 13.646222], [4.337945, 5.593462, 13.646222], [6.526807, 3.953578, 13.963454], [5.167641, -0.123918, 11.784931], [7.353997, -1.741215, 11.822282], [4.066608, 7.499099, 11.822282], [6.268675, 5.844717, 11.822282], [2.981285, 1.493379, 11.822282], [4.369047, 5.599847, 9.88173], [6.526807, 3.953578, 9.88173], [3.247905, -0.411023, 9.88173], [8.173077, 6.111337, 9.88173], [4.880537, 1.795818, 9.88173], [6.268675, 5.844717, 7.941179], [8.417947, 4.211709, 7.941179], [5.167641, -0.123918, 7.978529], [7.353997, -1.741215, 7.941179], [4.066608, 7.499099, 7.941179], [8.166691, 6.14244, 6.117239], [4.886923, 1.764716, 6.117239], [4.337945, 5.593462, 6.117239], [6.526807, 3.953578, 5.800007], [3.279008, -0.404637, 6.117239]]}, "relaxed_by_dft_angstrom": {"symbols": ["Ir", "Ir", "Ir", "Ir", "Ir", "Ir", "Ir", "Ir", "Ir", "Ir", "Ir", "Ir", "Ir", "Ir", "Ir", "Ir", "Ir", "Ir", "Ir", "Ir", "Ir", "Ir", "Ir", "Ir", "Ir", "Ir", "Ir", "Ir", "Ir", "Ir", "Ir", "Ir", "Ir", "Ir", "Ir", "Ir", "Ir", "Ir", "Ir", "Ir", "Ir", "Ir", "Ir", "Ir", "Ir", "Ir", "Ir", "Ir", "Ir", "Ir", "Ir", "Ir", "Ir", "Ir", "Ir", "Ir", "Ir", "Ir", "Ir", "Ir", "Ir", "Ir", "Ir", "Ir", "Ir", "Ir", "Ir", "Ir", "Ir", "Ir", "Ir", "Ir", "Ir", "Ir", "Ir", "Ir", "Ir", "Ir", "Ir", "Ir", "Ir", "Ir", "Ir", "Ir", "Ir", "Ir", "Ir", "Ir", "Ir", "Ir", "Ir", "Ir", "Ir", "Ir", "Ir", "Ir", "Ir", "Ir", "Ir", "Ir"], "cell": [[8.154992, -2.718331, 0.0], [2.718331, 8.154992, 0.0], [0.0, 0.0, 19.742347]], "positions": [[7.865153, 2.603709, 15.983726], [2.440014, 2.573593, 15.983726], [2.449311, 5.312743, 15.682297], [10.6136, 5.333562, 15.983726], [7.906791, -0.133215, 15.983726], [9.245065, 3.939714, 17.816156], [3.808549, 3.967441, 17.816156], [6.512943, 1.235319, 17.816156], [1.090145, 1.235247, 17.852716], [9.259001, 1.235174, 17.816156], [10.582597, 5.306765, 0.010557], [7.879994, -0.102212, 0.010557], [7.89195, 2.572706, 0.010557], [2.471017, 2.60039, 0.010557], [2.449311, 5.312743, 0.010557], [1.090145, 1.235247, 1.910745], [9.259001, 1.235174, 1.947305], [9.245065, 3.939714, 1.947305], [3.808549, 3.967441, 1.947305], [6.512943, 1.235319, 1.947305], [2.440014, 2.573593, 3.779735], [2.449311, 5.312743, 4.081163], [5.176938, 2.615231, 3.779735], [7.906791, -0.133215, 3.779735], [7.865153, 2.603709, 3.779735], [8.723705, 2.317525, 13.650908], [2.726198, 3.432145, 13.650908], [10.327416, 4.47501, 13.650908], [7.04824, 0.152968, 13.650908], [1.090145, 1.235247, 13.952337], [2.449311, 5.312743, 11.781919], [4.632236, 3.692879, 11.818478], [6.787506, 2.059006, 11.818478], [8.984439, 0.411487, 11.818478], [8.421378, 4.214276, 11.818478], [7.088279, 0.161693, 9.88173], [1.090145, 1.235247, 9.88173], [8.683665, 2.308801, 9.88173], [2.734922, 3.392105, 9.88173], [10.318692, 4.51505, 9.88173], [8.984439, 0.411487, 7.944983], [2.984717, 1.495946, 7.944983], [2.449311, 5.312743, 7.981542], [4.632236, 3.692879, 7.944983], [6.787506, 2.059006, 7.944983], [2.726198, 3.432145, 6.112553], [10.327416, 4.47501, 6.112553], [7.04824, 0.152968, 6.112553], [1.090145, 1.235247, 5.811124], [8.723705, 2.317525, 6.112553], [2.428492, -0.114621, 15.983726], [7.876675, 5.291924, 15.983726], [5.167641, -0.123918, 15.682297], [5.176938, 2.615231, 15.983726], [5.188461, 5.303446, 15.983726], [3.808404, 1.221383, 17.816156], [6.526879, -1.46922, 17.816156], [3.794613, 6.671981, 17.816156], [6.526807, 3.953578, 17.852716], [6.540671, 6.671836, 17.816156], [5.145935, 2.588434, 0.010557], [5.161664, 5.334449, 0.010557], [2.455289, -0.145625, 0.010557], [7.907679, 5.318721, 0.010557], [5.167641, -0.123918, 0.010557], [6.526807, 3.953578, 1.910745], [6.540671, 6.671836, 1.947305], [3.808404, 1.221383, 1.947305], [6.526879, -1.46922, 1.947305], [3.794613, 6.671981, 1.947305], [7.876675, 5.291924, 3.779735], [5.167641, -0.123918, 4.081163], [10.6136, 5.333562, 3.779735], [5.188461, 5.303446, 3.779735], [2.428492, -0.114621, 3.779735], [3.287043, -0.400805, 13.650908], [8.162859, 6.150475, 13.650908], [4.890755, 1.75668, 13.650908], [4.329909, 5.58963, 13.650908], [6.526807, 3.953578, 13.952337], [5.167641, -0.123918, 11.781919], [7.350566, -1.743783, 11.818478], [4.069175, 7.495668, 11.818478], [6.266108, 5.848149, 11.818478], [2.984717, 1.495946, 11.818478], [4.369949, 5.598354, 9.88173], [6.526807, 3.953578, 9.88173], [3.247004, -0.40953, 9.88173], [8.171584, 6.110436, 9.88173], [4.88203, 1.796719, 9.88173], [6.266108, 5.848149, 7.944983], [8.421378, 4.214276, 7.944983], [5.167641, -0.123918, 7.981542], [7.350566, -1.743783, 7.944983], [4.069175, 7.495668, 7.944983], [8.162859, 6.150475, 6.112553], [4.890755, 1.75668, 6.112553], [4.329909, 5.58963, 6.112553], [6.526807, 3.953578, 5.811124], [3.287043, -0.400805, 6.112553]]}}, {"cell": "Σ5(100) twist boundary with one Al", "site": "in place of one Ir, 0.0 Å from site 1, with like sites only 2.50 Å apart, 10 neighbours at 2.47–2.77 Å and the next at 3.48", "energy_from_the_grain_eV": -0.216, "k_mesh": [4, 4, 2], "energy_eV": -1183453.0413605333, "stress_GPa": [[1.1707, 0.0132, -0.0033], [0.0132, 1.2838, 0.128], [-0.0033, 0.128, 0.4336]], "total_site_moment_bohr_magnetons": 0.0, "start_made_by": "relaxation in the learned potential PET-OMat", "start_angstrom": {"symbols": ["Ir", "Ir", "Ir", "Ir", "Ir", "Ir", "Ir", "Ir", "Ir", "Ir", "Ir", "Ir", "Ir", "Ir", "Ir", "Ir", "Ir", "Ir", "Ir", "Ir", "Ir", "Ir", "Ir", "Ir", "Ir", "Ir", "Ir", "Ir", "Ir", "Ir", "Ir", "Ir", "Ir", "Ir", "Ir", "Ir", "Ir", "Ir", "Ir", "Ir", "Ir", "Ir", "Ir", "Ir", "Ir", "Ir", "Ir", "Al", "Ir", "Ir", "Ir", "Ir", "Ir", "Ir", "Ir", "Ir", "Ir", "Ir", "Ir", "Ir", "Ir", "Ir", "Ir", "Ir", "Ir", "Ir", "Ir", "Ir", "Ir", "Ir", "Ir", "Ir", "Ir", "Ir", "Ir", "Ir", "Ir", "Ir", "Ir", "Ir", "Ir", "Ir", "Ir", "Ir", "Ir", "Ir", "Ir", "Ir", "Ir", "Ir", "Ir", "Ir", "Ir", "Ir", "Ir", "Ir", "Ir", "Ir", "Ir", "Ir"], "cell": [[8.154992, -2.718331, 0.0], [2.718331, 8.154992, 0.0], [0.0, 0.0, 19.742347]], "positions": [[7.868908, 2.608028, 15.990052], [2.44228, 2.578156, 15.988127], [2.451907, 5.317198, 15.682805], [10.616148, 5.337432, 15.988561], [7.910087, -0.128704, 15.98743], [9.248699, 3.943752, 17.822328], [3.813482, 3.971993, 17.82282], [6.516811, 1.239595, 17.822391], [1.092108, 1.240292, 17.857833], [9.262541, 1.238591, 17.822818], [10.585332, 5.310416, 0.017177], [7.882651, -0.098318, 0.020914], [7.896002, 2.577168, 0.018915], [2.474575, 2.606521, 0.016293], [2.450799, 5.314898, 0.020245], [1.100665, 1.233248, 1.912649], [9.265654, 1.242674, 1.959376], [9.248552, 3.945663, 1.957724], [3.813349, 3.968418, 1.958414], [6.516826, 1.234895, 1.961331], [2.438432, 2.568255, 3.796669], [2.455699, 5.321801, 4.069812], [5.185211, 2.611635, 3.782985], [7.920561, -0.127531, 3.806808], [7.862355, 2.606317, 3.78926], [8.721578, 2.320096, 13.654668], [2.722087, 3.435418, 13.651209], [10.328545, 4.479738, 13.65369], [7.046239, 0.155517, 13.655588], [1.090598, 1.237333, 13.955315], [2.441355, 5.324997, 11.778847], [4.616414, 3.690318, 11.812513], [6.78501, 2.060869, 11.820539], [8.981076, 0.414807, 11.819268], [8.418954, 4.217106, 11.826286], [7.086641, 0.162171, 9.868354], [1.083766, 1.240451, 9.880341], [8.676571, 2.305786, 9.881563], [2.737414, 3.393884, 9.884115], [10.318473, 4.507622, 9.895154], [8.974364, 0.415838, 7.942739], [2.980522, 1.496254, 7.943813], [2.446874, 5.324973, 7.993471], [4.629477, 3.688171, 7.9479], [6.786864, 2.058724, 7.937865], [2.711381, 3.446185, 6.121796], [10.326812, 4.488533, 6.120575], [7.016882, 0.170392, 6.086878], [1.082847, 1.228628, 5.854896], [8.743057, 2.322695, 6.105121], [2.432105, -0.110487, 15.989566], [7.88022, 5.296599, 15.988869], [5.169202, -0.119715, 15.685226], [5.179688, 2.618893, 15.988301], [5.192131, 5.307929, 15.986216], [3.811426, 1.226425, 17.822424], [6.528927, -1.46507, 17.82206], [3.797066, 6.675273, 17.821054], [6.530473, 3.959111, 17.858856], [6.540816, 6.677371, 17.823528], [5.151612, 2.594046, 0.017347], [5.163996, 5.340494, 0.018745], [2.453266, -0.136876, 0.02036], [7.912185, 5.324099, 0.017208], [5.170858, -0.119017, 0.017952], [6.53231, 3.957906, 1.918755], [6.538289, 6.673842, 1.946901], [3.809872, 1.22958, 1.954307], [6.529052, -1.457933, 1.963684], [3.793244, 6.675931, 1.958291], [7.878105, 5.304829, 3.781827], [5.2054, -0.122321, 4.109147], [10.616241, 5.351839, 3.792882], [5.194646, 5.30698, 3.787176], [2.437017, -0.11388, 3.78002], [3.287143, -0.399111, 13.653316], [8.161332, 6.153526, 13.65399], [4.888313, 1.760921, 13.653365], [4.327845, 5.589674, 13.652458], [6.525357, 3.955474, 13.95468], [5.166613, -0.121998, 11.782579], [7.350313, -1.740625, 11.820446], [4.078119, 7.499607, 11.816158], [6.266271, 5.838461, 11.817788], [2.982914, 1.497687, 11.823466], [4.369813, 5.602304, 9.889165], [6.526712, 3.963723, 9.890625], [3.240783, -0.40557, 9.887], [8.178863, 6.115101, 9.878867], [4.885755, 1.796559, 9.87728], [6.266529, 5.845364, 7.95508], [8.423381, 4.216926, 7.94523], [5.173316, -0.120649, 7.986769], [7.354194, -1.727563, 7.925743], [4.070855, 7.503925, 7.947166], [8.140433, 6.148807, 6.120684], [4.870687, 1.758671, 6.10894], [4.328609, 5.589666, 6.118835], [6.519481, 3.931502, 5.828], [3.297271, -0.405711, 6.110953]]}, "relaxed_by_dft_angstrom": {"symbols": ["Ir", "Ir", "Ir", "Ir", "Ir", "Ir", "Ir", "Ir", "Ir", "Ir", "Ir", "Ir", "Ir", "Ir", "Ir", "Ir", "Ir", "Ir", "Ir", "Ir", "Ir", "Ir", "Ir", "Ir", "Ir", "Ir", "Ir", "Ir", "Ir", "Ir", "Ir", "Ir", "Ir", "Ir", "Ir", "Ir", "Ir", "Ir", "Ir", "Ir", "Ir", "Ir", "Ir", "Ir", "Ir", "Ir", "Ir", "Al", "Ir", "Ir", "Ir", "Ir", "Ir", "Ir", "Ir", "Ir", "Ir", "Ir", "Ir", "Ir", "Ir", "Ir", "Ir", "Ir", "Ir", "Ir", "Ir", "Ir", "Ir", "Ir", "Ir", "Ir", "Ir", "Ir", "Ir", "Ir", "Ir", "Ir", "Ir", "Ir", "Ir", "Ir", "Ir", "Ir", "Ir", "Ir", "Ir", "Ir", "Ir", "Ir", "Ir", "Ir", "Ir", "Ir", "Ir", "Ir", "Ir", "Ir", "Ir", "Ir"], "cell": [[8.154992, -2.718331, 0.0], [2.718331, 8.154992, 0.0], [0.0, 0.0, 19.742347]], "positions": [[7.869333, 2.61037, 15.989361], [2.442996, 2.580682, 15.98912], [2.453106, 5.314766, 15.683787], [10.616705, 5.338528, 15.988383], [7.907762, -0.126229, 15.987504], [9.247709, 3.945529, 17.822434], [3.81122, 3.976415, 17.820857], [6.517069, 1.242079, 17.823407], [1.092669, 1.244319, 17.857105], [9.262027, 1.241253, 17.823078], [10.585596, 5.31563, 0.0184], [7.881933, -0.097148, 0.022541], [7.89639, 2.578186, 0.018497], [2.473812, 2.608628, 0.019935], [2.45056, 5.31803, 0.021245], [1.100266, 1.240274, 1.922896], [9.268144, 1.244834, 1.959618], [9.247794, 3.95313, 1.953971], [3.813971, 3.974819, 1.956591], [6.512651, 1.239573, 1.958354], [2.447091, 2.573147, 3.796203], [2.456421, 5.32002, 4.070231], [5.186881, 2.615714, 3.78413], [7.909156, -0.110388, 3.814317], [7.862777, 2.609893, 3.781526], [8.720744, 2.319073, 13.654171], [2.726715, 3.430598, 13.649981], [10.328154, 4.47529, 13.657454], [7.049043, 0.154366, 13.653292], [1.09522, 1.237821, 13.950845], [2.443787, 5.319453, 11.78034], [4.622312, 3.688397, 11.812757], [6.78625, 2.06028, 11.817141], [8.980738, 0.411747, 11.818126], [8.421175, 4.215165, 11.825715], [7.086739, 0.159662, 9.873568], [1.084091, 1.236187, 9.879898], [8.678453, 2.30186, 9.88178], [2.742161, 3.389853, 9.883193], [10.318812, 4.498853, 9.897059], [8.976631, 0.412771, 7.942864], [2.979544, 1.490059, 7.942174], [2.4439, 5.323426, 7.991625], [4.631555, 3.687089, 7.94474], [6.783935, 2.05384, 7.929288], [2.710554, 3.443202, 6.121716], [10.333828, 4.490407, 6.120274], [7.017322, 0.160151, 6.099209], [1.076204, 1.233496, 5.856372], [8.745345, 2.318708, 6.09436], [2.430271, -0.109531, 15.989127], [7.880119, 5.300452, 15.991053], [5.16884, -0.118977, 15.683876], [5.180024, 2.620152, 15.988924], [5.188529, 5.311749, 15.988205], [3.811368, 1.227851, 17.820621], [6.528721, -1.463578, 17.823425], [3.795687, 6.679473, 17.822337], [6.530309, 3.961929, 17.859031], [6.540309, 6.680442, 17.824805], [5.148011, 2.596405, 0.015441], [5.161606, 5.343701, 0.020195], [2.453782, -0.136287, 0.018621], [7.910611, 5.326947, 0.017994], [5.170606, -0.115736, 0.018242], [6.53151, 3.960018, 1.915391], [6.54005, 6.678532, 1.950577], [3.809306, 1.228141, 1.954533], [6.528267, -1.449868, 1.967185], [3.792785, 6.68198, 1.96197], [7.874023, 5.305091, 3.777357], [5.202019, -0.120105, 4.114144], [10.608198, 5.353814, 3.792343], [5.194796, 5.309838, 3.790251], [2.429945, -0.104916, 3.787077], [3.288057, -0.399451, 13.655705], [8.161733, 6.150438, 13.65434], [4.888929, 1.762221, 13.651791], [4.330833, 5.587705, 13.651751], [6.52558, 3.958212, 13.958213], [5.168778, -0.123293, 11.781611], [7.350289, -1.744615, 11.819342], [4.075502, 7.498355, 11.820292], [6.267021, 5.838133, 11.818048], [2.986553, 1.496128, 11.820118], [4.372522, 5.601117, 9.891832], [6.530159, 3.963135, 9.887424], [3.238073, -0.407793, 9.888108], [8.178587, 6.11219, 9.877901], [4.888116, 1.793011, 9.871367], [6.272313, 5.840442, 7.952157], [8.425174, 4.206562, 7.941429], [5.174717, -0.130109, 7.982764], [7.35533, -1.733702, 7.925436], [4.070754, 7.505653, 7.946641], [8.140311, 6.137294, 6.116012], [4.861314, 1.758941, 6.107292], [4.326977, 5.589507, 6.121528], [6.513816, 3.916295, 5.833571], [3.304105, -0.416283, 6.106696]]}}, {"cell": "Σ5(100) twist boundary with one Al", "site": "in place of one Ir, 0.0 Å from site 3, with like sites only 2.70 Å apart, 12 neighbours at 2.62–2.84 Å and the next at 3.77", "energy_from_the_grain_eV": -0.12, "k_mesh": [4, 4, 2], "energy_eV": -1183452.946116477, "stress_GPa": [[1.2865, -0.0076, 0.0059], [-0.0076, 1.3064, -0.1887], [0.0059, -0.1887, 0.2076]], "total_site_moment_bohr_magnetons": 0.0, "start_made_by": "relaxation in the learned potential PET-OMat", "start_angstrom": {"symbols": ["Ir", "Ir", "Ir", "Ir", "Ir", "Ir", "Ir", "Ir", "Ir", "Ir", "Ir", "Ir", "Ir", "Ir", "Ir", "Ir", "Ir", "Ir", "Ir", "Ir", "Ir", "Ir", "Ir", "Ir", "Ir", "Ir", "Ir", "Ir", "Ir", "Ir", "Ir", "Ir", "Al", "Ir", "Ir", "Ir", "Ir", "Ir", "Ir", "Ir", "Ir", "Ir", "Ir", "Ir", "Ir", "Ir", "Ir", "Ir", "Ir", "Ir", "Ir", "Ir", "Ir", "Ir", "Ir", "Ir", "Ir", "Ir", "Ir", "Ir", "Ir", "Ir", "Ir", "Ir", "Ir", "Ir", "Ir", "Ir", "Ir", "Ir", "Ir", "Ir", "Ir", "Ir", "Ir", "Ir", "Ir", "Ir", "Ir", "Ir", "Ir", "Ir", "Ir", "Ir", "Ir", "Ir", "Ir", "Ir", "Ir", "Ir", "Ir", "Ir", "Ir", "Ir", "Ir", "Ir", "Ir", "Ir", "Ir", "Ir"], "cell": [[8.154992, -2.718331, 0.0], [2.718331, 8.154992, 0.0], [0.0, 0.0, 19.742347]], "positions": [[7.861642, 2.613642, 15.983777], [2.441082, 2.58108, 15.988819], [2.450284, 5.322385, 15.69529], [10.613689, 5.346869, 15.98374], [7.909421, -0.116729, 15.987395], [9.24617, 3.947467, 17.817858], [3.81056, 3.972967, 17.819299], [6.511889, 1.243627, 17.817675], [1.091615, 1.24308, 17.855389], [9.259196, 1.243205, 17.817927], [10.584927, 5.312987, 0.015216], [7.880734, -0.095427, 0.015037], [7.893465, 2.58, 0.013907], [2.472742, 2.606996, 0.01466], [2.450975, 5.319279, 0.014159], [1.091065, 1.24103, 1.916101], [9.260507, 1.240935, 1.951241], [9.246667, 3.944962, 1.951464], [3.810875, 3.973215, 1.951108], [6.51522, 1.241398, 1.952929], [2.442503, 2.580045, 3.78257], [2.450264, 5.320401, 4.086554], [5.178655, 2.620728, 3.786065], [7.911174, -0.128112, 3.78624], [7.868133, 2.609463, 3.784823], [8.713019, 2.316623, 13.65033], [2.725988, 3.435951, 13.655372], [10.325241, 4.484653, 13.653348], [7.049609, 0.149923, 13.642138], [1.103603, 1.24553, 13.955896], [2.419396, 5.317652, 11.791049], [4.641397, 3.691763, 11.831931], [6.772173, 2.082898, 11.83985], [8.974623, 0.406365, 11.825887], [8.417782, 4.194668, 11.826838], [7.089667, 0.163577, 9.886356], [1.09305, 1.236412, 9.884702], [8.684766, 2.302749, 9.876965], [2.741479, 3.390618, 9.889527], [10.314825, 4.515212, 9.885924], [8.984363, 0.40906, 7.949691], [2.977106, 1.495288, 7.944686], [2.455565, 5.309987, 7.985799], [4.635339, 3.689143, 7.950111], [6.789412, 2.056844, 7.957901], [2.727913, 3.433059, 6.115276], [10.32827, 4.484088, 6.12194], [7.049751, 0.151397, 6.119306], [1.102568, 1.237395, 5.820761], [8.724664, 2.319862, 6.117654], [2.433454, -0.106575, 15.987171], [7.880145, 5.305681, 15.992065], [5.175408, -0.115103, 15.680042], [5.180663, 2.62191, 15.98021], [5.189607, 5.31507, 15.991185], [3.809887, 1.229821, 17.819409], [6.530871, -1.459898, 17.82102], [3.794172, 6.678905, 17.815802], [6.527121, 3.964371, 17.855801], [6.542043, 6.680988, 17.822443], [5.14836, 2.596058, 0.014561], [5.162897, 5.342276, 0.015405], [2.454865, -0.138655, 0.014051], [7.909602, 5.325716, 0.014695], [5.169387, -0.116207, 0.015741], [6.528726, 3.959224, 1.915188], [6.541885, 6.678082, 1.951608], [3.809862, 1.227552, 1.951762], [6.52853, -1.463408, 1.953242], [3.796467, 6.678036, 1.952253], [7.878204, 5.297044, 3.783643], [5.169884, -0.118667, 4.086105], [10.616237, 5.338561, 3.786433], [5.189573, 5.308686, 3.785267], [2.432108, -0.109464, 3.784281], [3.291631, -0.408926, 13.653562], [8.157543, 6.148266, 13.650212], [4.897447, 1.754046, 13.64376], [4.317192, 5.589785, 13.657727], [6.516947, 3.97159, 13.962286], [5.165095, -0.124392, 11.778147], [7.353525, -1.723638, 11.826918], [4.068707, 7.497688, 11.823553], [6.263181, 5.825165, 11.826747], [3.009824, 1.493974, 11.828196], [4.367255, 5.593208, 9.890682], [6.524699, 3.950035, 9.888711], [3.246909, -0.415403, 9.885989], [8.171916, 6.106983, 9.889639], [4.88492, 1.788804, 9.886207], [6.267879, 5.850858, 7.953203], [8.418454, 4.211633, 7.950807], [5.169188, -0.123674, 7.989008], [7.351482, -1.752521, 7.948048], [4.071159, 7.493319, 7.950766], [8.16297, 6.150679, 6.11693], [4.891338, 1.754501, 6.119079], [4.324931, 5.589045, 6.12096], [6.52339, 3.955095, 5.817546], [3.289897, -0.410921, 6.118965]]}, "relaxed_by_dft_angstrom": {"symbols": ["Ir", "Ir", "Ir", "Ir", "Ir", "Ir", "Ir", "Ir", "Ir", "Ir", "Ir", "Ir", "Ir", "Ir", "Ir", "Ir", "Ir", "Ir", "Ir", "Ir", "Ir", "Ir", "Ir", "Ir", "Ir", "Ir", "Ir", "Ir", "Ir", "Ir", "Ir", "Ir", "Al", "Ir", "Ir", "Ir", "Ir", "Ir", "Ir", "Ir", "Ir", "Ir", "Ir", "Ir", "Ir", "Ir", "Ir", "Ir", "Ir", "Ir", "Ir", "Ir", "Ir", "Ir", "Ir", "Ir", "Ir", "Ir", "Ir", "Ir", "Ir", "Ir", "Ir", "Ir", "Ir", "Ir", "Ir", "Ir", "Ir", "Ir", "Ir", "Ir", "Ir", "Ir", "Ir", "Ir", "Ir", "Ir", "Ir", "Ir", "Ir", "Ir", "Ir", "Ir", "Ir", "Ir", "Ir", "Ir", "Ir", "Ir", "Ir", "Ir", "Ir", "Ir", "Ir", "Ir", "Ir", "Ir", "Ir", "Ir"], "cell": [[8.154992, -2.718331, 0.0], [2.718331, 8.154992, 0.0], [0.0, 0.0, 19.742347]], "positions": [[7.866067, 2.617529, 15.98497], [2.443071, 2.581671, 15.988241], [2.45563, 5.327677, 15.695704], [10.611191, 5.347883, 15.983805], [7.910068, -0.109483, 15.988531], [9.245819, 3.949367, 17.817951], [3.809201, 3.975582, 17.818942], [6.509209, 1.245483, 17.816864], [1.090801, 1.243714, 17.853295], [9.258572, 1.24312, 17.816703], [10.584831, 5.313256, 0.014167], [7.881446, -0.093473, 0.014338], [7.891682, 2.581286, 0.013311], [2.471738, 2.607785, 0.013912], [2.448268, 5.319687, 0.014135], [1.089762, 1.241892, 1.915], [9.260013, 1.242071, 1.952825], [9.246159, 3.946418, 1.951652], [3.809407, 3.973504, 1.951609], [6.514377, 1.243063, 1.952249], [2.442328, 2.581732, 3.781034], [2.450522, 5.322049, 4.081989], [5.17707, 2.619913, 3.786614], [7.907948, -0.125874, 3.785906], [7.866808, 2.611036, 3.785832], [8.722054, 2.31811, 13.655744], [2.724911, 3.430647, 13.65369], [10.322604, 4.483104, 13.651553], [7.051827, 0.143371, 13.644309], [1.093675, 1.242201, 13.952784], [2.421079, 5.318665, 11.789523], [4.647845, 3.685265, 11.834709], [6.773834, 2.081487, 11.864125], [8.974251, 0.412984, 11.828849], [8.414531, 4.188242, 11.824016], [7.087365, 0.168439, 9.88631], [1.095359, 1.237019, 9.883495], [8.679171, 2.300455, 9.87781], [2.74487, 3.389262, 9.887688], [10.310514, 4.517546, 9.885198], [8.984318, 0.408467, 7.951606], [2.97647, 1.498497, 7.944892], [2.461673, 5.307325, 7.983171], [4.636336, 3.68881, 7.948917], [6.791859, 2.055632, 7.957728], [2.727996, 3.429646, 6.114132], [10.32977, 4.486703, 6.122562], [7.053079, 0.148228, 6.120598], [1.104898, 1.233127, 5.817563], [8.727154, 2.319445, 6.118871], [2.429805, -0.106054, 15.98259], [7.879993, 5.307485, 15.992781], [5.173642, -0.113107, 15.687478], [5.178733, 2.628842, 15.979728], [5.19106, 5.317892, 15.990806], [3.809773, 1.228795, 17.816384], [6.53082, -1.457475, 17.819659], [3.792503, 6.679906, 17.814744], [6.529028, 3.964957, 17.856136], [6.543258, 6.682896, 17.82042], [5.145708, 2.596844, 0.011955], [5.16146, 5.343615, 0.013681], [2.454929, -0.13764, 0.012184], [7.909044, 5.327377, 0.014864], [5.168897, -0.114704, 0.014814], [6.527047, 3.961311, 1.915487], [6.541048, 6.679261, 1.95014], [3.810337, 1.228388, 1.951844], [6.52809, -1.462316, 1.95233], [3.794475, 6.678815, 1.950655], [7.875992, 5.298477, 3.782394], [5.168644, -0.119153, 4.087699], [10.615551, 5.338697, 3.786187], [5.186433, 5.311023, 3.783604], [2.431728, -0.109033, 3.783083], [3.289435, -0.411261, 13.652093], [8.163855, 6.144384, 13.652736], [4.890639, 1.746443, 13.650426], [4.314798, 5.587817, 13.657369], [6.5128, 3.973356, 13.95987], [5.171948, -0.124546, 11.78247], [7.357974, -1.720659, 11.822316], [4.067792, 7.494536, 11.822594], [6.266594, 5.815597, 11.828482], [3.010746, 1.488713, 11.8234], [4.366589, 5.591991, 9.892826], [6.526939, 3.940547, 9.889162], [3.249803, -0.42128, 9.885536], [8.170941, 6.103987, 9.886473], [4.892354, 1.785022, 9.891025], [6.269051, 5.854151, 7.948913], [8.41785, 4.211167, 7.947937], [5.167902, -0.121204, 7.987866], [7.348992, -1.757039, 7.94881], [4.072156, 7.493053, 7.953197], [8.167055, 6.150991, 6.114839], [4.890337, 1.753937, 6.119101], [4.326494, 5.59195, 6.12056], [6.524291, 3.956155, 5.82664], [3.287703, -0.411059, 6.119801]]}}, {"cell": "Σ5(100) twist boundary with one Al", "site": "in place of one Ir, 0.0 Å from site 2, 12 neighbours at 2.76–2.85 Å and the next at 3.83", "energy_from_the_grain_eV": -0.08, "k_mesh": [4, 4, 2], "energy_eV": -1183452.90716359, "stress_GPa": [[1.0596, 0.0, -0.0], [0.0, 1.0596, -0.0], [-0.0, -0.0, -0.0911]], "total_site_moment_bohr_magnetons": 0.0, "start_made_by": "relaxation in the learned potential PET-OMat", "start_angstrom": {"symbols": ["Ir", "Ir", "Ir", "Ir", "Ir", "Ir", "Ir", "Ir", "Ir", "Ir", "Ir", "Ir", "Ir", "Ir", "Ir", "Ir", "Ir", "Ir", "Ir", "Ir", "Ir", "Ir", "Ir", "Ir", "Ir", "Ir", "Ir", "Ir", "Ir", "Ir", "Ir", "Ir", "Ir", "Ir", "Ir", "Ir", "Ir", "Ir", "Ir", "Ir", "Ir", "Ir", "Ir", "Ir", "Ir", "Ir", "Ir", "Ir", "Al", "Ir", "Ir", "Ir", "Ir", "Ir", "Ir", "Ir", "Ir", "Ir", "Ir", "Ir", "Ir", "Ir", "Ir", "Ir", "Ir", "Ir", "Ir", "Ir", "Ir", "Ir", "Ir", "Ir", "Ir", "Ir", "Ir", "Ir", "Ir", "Ir", "Ir", "Ir", "Ir", "Ir", "Ir", "Ir", "Ir", "Ir", "Ir", "Ir", "Ir", "Ir", "Ir", "Ir", "Ir", "Ir", "Ir", "Ir", "Ir", "Ir", "Ir", "Ir"], "cell": [[8.154992, -2.718331, 0.0], [2.718331, 8.154992, 0.0], [0.0, 0.0, 19.742347]], "positions": [[7.8663, 2.607985, 15.988927], [2.441143, 2.576889, 15.988249], [2.450028, 5.316212, 15.686445], [10.613905, 5.337203, 15.988249], [7.907681, -0.129334, 15.988249], [9.244704, 3.945277, 17.8219], [3.810345, 3.968815, 17.8219], [6.515755, 1.239866, 17.8219], [1.090862, 1.238716, 17.856487], [9.259912, 1.239137, 17.820712], [10.581767, 5.311091, 0.015442], [7.881569, -0.097196, 0.015442], [7.898346, 2.581526, 0.01867], [2.473282, 2.603001, 0.015442], [2.450028, 5.316212, 0.011767], [1.090862, 1.238716, 1.916247], [9.260401, 1.239375, 1.95645], [9.239268, 3.939235, 1.945281], [3.815781, 3.974857, 1.945281], [6.509713, 1.245303, 1.945281], [2.430183, 2.577904, 3.777228], [2.450028, 5.316212, 4.087843], [5.176643, 2.616302, 3.786333], [7.906667, -0.140295, 3.777228], [7.868268, 2.606166, 3.786333], [8.722298, 2.319256, 13.655892], [2.726471, 3.436968, 13.656061], [10.328577, 4.477125, 13.656061], [7.047603, 0.155992, 13.656061], [1.090862, 1.238716, 13.956337], [2.450028, 5.316212, 11.788389], [4.63134, 3.701763, 11.822636], [6.782808, 2.060862, 11.822636], [8.984379, 0.415001, 11.822874], [8.423708, 4.212329, 11.822636], [7.091414, 0.164696, 9.88644], [1.090862, 1.238716, 9.882314], [8.68461, 2.319459, 9.893136], [2.735173, 3.393155, 9.88644], [10.319875, 4.520938, 9.88644], [8.987361, 0.408792, 7.945422], [2.97927, 1.49721, 7.945422], [2.450028, 5.316212, 7.988125], [4.630925, 3.698063, 7.9548], [6.786508, 2.060447, 7.9548], [2.734067, 3.430843, 6.114824], [10.320981, 4.48325, 6.114824], [7.053728, 0.163588, 6.114824], [1.090862, 1.238716, 5.790855], [8.723335, 2.309495, 6.119875], [2.429037, -0.111564, 15.988249], [7.876584, 5.295822, 15.988927], [5.168358, -0.12045, 15.686445], [5.178462, 2.618269, 15.988927], [5.188748, 5.306108, 15.988927], [3.809616, 1.224658, 17.820712], [6.527101, -1.465557, 17.820712], [3.795136, 6.674955, 17.820712], [6.527524, 3.957046, 17.856303], [6.539293, 6.674226, 17.8219], [5.152004, 2.586225, 0.01867], [5.156702, 5.332566, 0.01867], [2.455148, -0.143704, 0.015442], [7.903044, 5.327868, 0.01867], [5.168358, -0.12045, 0.011767], [6.527524, 3.957046, 1.91886], [6.545335, 6.66879, 1.945281], [3.809854, 1.22417, 1.95645], [6.526863, -1.465069, 1.95645], [3.794647, 6.674717, 1.95645], [7.878403, 5.29779, 3.786333], [5.168358, -0.12045, 4.087843], [10.624865, 5.336189, 3.777228], [5.18678, 5.307927, 3.786333], [2.430051, -0.100603, 3.777228], [3.289114, -0.396892, 13.656061], [8.165313, 6.151819, 13.655892], [4.889734, 1.762272, 13.655892], [4.33275, 5.594837, 13.655892], [6.527524, 3.957046, 13.958981], [5.168358, -0.12045, 11.788389], [7.351238, -1.741092, 11.822874], [4.070669, 7.499091, 11.822874], [6.27224, 5.85323, 11.822636], [2.98548, 1.500192, 11.822874], [4.370438, 5.594633, 9.893136], [6.527524, 3.957046, 9.892578], [3.245303, -0.405595, 9.88644], [8.165112, 6.114133, 9.893136], [4.889936, 1.799959, 9.893136], [6.26854, 5.853645, 7.9548], [8.424122, 4.21603, 7.9548], [5.168358, -0.12045, 7.988125], [7.357448, -1.73811, 7.945422], [4.067687, 7.505301, 7.945422], [8.175074, 6.152857, 6.119875], [4.879974, 1.761235, 6.119875], [4.331712, 5.604597, 6.119875], [6.527524, 3.957046, 5.816819], [3.282989, -0.404488, 6.114824]]}, "relaxed_by_dft_angstrom": {"symbols": ["Ir", "Ir", "Ir", "Ir", "Ir", "Ir", "Ir", "Ir", "Ir", "Ir", "Ir", "Ir", "Ir", "Ir", "Ir", "Ir", "Ir", "Ir", "Ir", "Ir", "Ir", "Ir", "Ir", "Ir", "Ir", "Ir", "Ir", "Ir", "Ir", "Ir", "Ir", "Ir", "Ir", "Ir", "Ir", "Ir", "Ir", "Ir", "Ir", "Ir", "Ir", "Ir", "Ir", "Ir", "Ir", "Ir", "Ir", "Ir", "Al", "Ir", "Ir", "Ir", "Ir", "Ir", "Ir", "Ir", "Ir", "Ir", "Ir", "Ir", "Ir", "Ir", "Ir", "Ir", "Ir", "Ir", "Ir", "Ir", "Ir", "Ir", "Ir", "Ir", "Ir", "Ir", "Ir", "Ir", "Ir", "Ir", "Ir", "Ir", "Ir", "Ir", "Ir", "Ir", "Ir", "Ir", "Ir", "Ir", "Ir", "Ir", "Ir", "Ir", "Ir", "Ir", "Ir", "Ir", "Ir", "Ir", "Ir", "Ir"], "cell": [[8.154992, -2.718331, 0.0], [2.718331, 8.154992, 0.0], [0.0, 0.0, 19.742347]], "positions": [[7.867596, 2.607706, 15.99037], [2.442128, 2.576706, 15.987489], [2.450028, 5.316212, 15.685632], [10.61292, 5.337386, 15.987489], [7.907864, -0.12835, 15.987489], [9.245714, 3.946715, 17.821805], [3.809334, 3.967378, 17.821805], [6.517193, 1.238856, 17.821805], [1.090862, 1.238716, 17.855593], [9.260223, 1.239871, 17.820558], [10.581068, 5.311561, 0.014343], [7.882039, -0.096498, 0.014343], [7.896787, 2.581133, 0.020103], [2.47398, 2.602532, 0.014343], [2.450028, 5.316212, 0.013979], [1.090862, 1.238716, 1.914057], [9.263219, 1.239099, 1.955688], [9.241549, 3.942838, 1.947985], [3.813498, 3.971254, 1.947985], [6.513316, 1.243021, 1.947985], [2.43147, 2.573808, 3.784591], [2.450028, 5.316212, 4.084312], [5.179005, 2.612699, 3.787119], [7.910762, -0.139007, 3.784591], [7.871871, 2.608528, 3.787119], [8.721181, 2.321753, 13.655154], [2.726362, 3.437545, 13.654498], [10.328686, 4.476547, 13.654498], [7.047025, 0.155884, 13.654498], [1.090862, 1.238716, 13.954158], [2.450028, 5.316212, 11.786408], [4.632542, 3.699035, 11.821693], [6.785536, 2.062064, 11.821693], [8.98377, 0.416278, 11.820634], [8.422506, 4.215058, 11.821693], [7.091968, 0.166147, 9.885362], [1.090862, 1.238716, 9.886769], [8.686032, 2.322334, 9.8905], [2.736625, 3.392602, 9.885362], [10.318423, 4.521491, 9.885362], [8.992964, 0.406339, 7.944129], [2.976817, 1.491607, 7.944129], [2.450028, 5.316212, 7.981131], [4.625775, 3.702705, 7.951786], [6.781865, 2.055297, 7.951786], [2.739256, 3.434493, 6.108941], [10.315792, 4.4796, 6.108941], [7.050077, 0.168778, 6.108941], [1.090862, 1.238716, 5.825501], [8.716444, 2.30157, 6.12116], [2.428853, -0.11255, 15.987489], [7.876864, 5.297118, 15.99037], [5.168358, -0.12045, 15.685632], [5.178184, 2.616975, 15.99037], [5.187452, 5.306386, 15.99037], [3.810349, 1.224347, 17.820558], [6.526368, -1.465247, 17.820558], [3.794825, 6.674221, 17.820558], [6.527524, 3.957046, 17.85671], [6.537855, 6.675236, 17.821805], [5.151611, 2.587783, 0.020103], [5.158261, 5.332959, 0.020103], [2.454678, -0.144402, 0.014343], [7.903437, 5.326309, 0.020103], [5.168358, -0.12045, 0.013979], [6.527524, 3.957046, 1.920547], [6.541732, 6.671072, 1.947985], [3.809577, 1.221351, 1.955688], [6.52714, -1.46225, 1.955688], [3.791829, 6.674993, 1.955688], [7.876042, 5.301393, 3.787119], [5.168358, -0.12045, 4.084312], [10.623577, 5.340284, 3.784591], [5.183177, 5.305565, 3.787119], [2.425955, -0.101892, 3.784591], [3.289692, -0.396784, 13.654498], [8.162818, 6.150704, 13.655154], [4.89223, 1.763389, 13.655154], [4.333867, 5.59234, 13.655154], [6.527524, 3.957046, 13.964588], [5.168358, -0.12045, 11.786408], [7.349961, -1.7417, 11.820634], [4.071278, 7.497815, 11.820634], [6.269512, 5.852028, 11.821693], [2.986755, 1.5008, 11.820634], [4.369016, 5.591759, 9.8905], [6.527524, 3.957046, 9.894433], [3.244749, -0.407047, 9.885362], [8.162236, 6.115554, 9.8905], [4.892811, 1.798538, 9.8905], [6.273182, 5.858795, 7.951786], [8.429273, 4.211388, 7.951786], [5.168358, -0.12045, 7.981131], [7.3599, -1.732506, 7.944129], [4.062084, 7.507754, 7.944129], [8.183, 6.145966, 6.12116], [4.872048, 1.768126, 6.12116], [4.338604, 5.612522, 6.12116], [6.527524, 3.957046, 5.824616], [3.286639, -0.409678, 6.108941]]}}], "run_times": ["r²SCAN equation of state in the DFT code (1 atoms): 7 s on 16 vCPUs (AMD EPYC).", "vibrations with the learned potential PET-OMat (108 atoms): 88 s on 16 vCPUs (AMD EPYC).", "search for sites, and vibrations, with the learned potential PET-OMat, 4 runs (88 to 108 atoms): 124 to 251 s each on 16 vCPUs (AMD EPYC).", "r²SCAN relaxation, 14 runs (88 to 108 atoms): 32 to 865 s each on 16 vCPUs (AMD EPYC, Intel Xeon).", "search for the boundary's structure with the learned potential PET-OMat, 3 runs (88 to 100 atoms): 63 to 69 s each on 16 vCPUs (AMD EPYC)."]}